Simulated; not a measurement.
{"material": "Mo in W at 800 K", "family": "solutes at the grain boundaries of liners, plugs and other chip metals", "design": {"metal": "W", "solute": "Mo", "kelvin": 800}, "subject": "A solute's segregation to high-angle grain boundaries of a metal", "method": "The DFT code: r²SCAN with PAW at 420 eV and Gaussian smearing of 0.2 eV, extrapolated to none, with spin where the host is Co, and a starting spin on solutes that may keep one. One solute lies in a crystal of 96 to 128 atoms, or at one of three high-angle boundaries in a periodic bicrystal of 80 to 112. The learned potential PET-OMat (or PET-MAD, for Ti, and for O and F in Co, Mo and W) picks up to four sites at each, and DFT relaxes them. The boundaries' widths, the harmonic vibrations and the thermal expansion come from such a potential. White and Coghlan's isotherm combines the sites. Each energy is corrected, from DFT's stress, for the strain that the cell would release if the grain could swell or the boundary widen. The boundary's stiffness is the potential's.", "check_against_measurements": {"summary": "No usable free energy of one solute was found measured in any of these metals, so the checks are on others. On fourteen pairs in Cu, Ni, Al, Pt and Nb, the change between two solutes was 0.28 eV off, against 0.46 for predicting no change, and on ten in Fe it was 0.55 against 0.35, mostly since P and S were 1.1 and 0.7 eV too strong, with nearly every large change in the right direction. The measured values were about 0.6 of ours, so the error grows with the strength. Four pairs in hcp metals were checked, which is too few for a verdict. Ca and Y in Mg (−0.37 and −0.25 eV) were near the −0.32 and −0.27 that we derived from single boundaries' profiles (Mouhib 2024, whose own value from the peak is about −0.16, and Robson 2016). Co and Cr in Zr were too strong by 1.2 and 0.5 eV, against tracer diffusion's −0.07 and 0 (Corvalán Moya 2007), and the cause is unchecked. In an as-grown Ru film, which needn't be at equilibrium, one impurity that segregates in our calculation wasn't enriched at the boundaries (Wang and co-workers). Nothing checks the deepest site or the added volume, and the clean boundaries' energies, which the reports print, failed a check against hot metals, by threefold in W and Mo.", "properties": {"free energy of segregation to the boundaries": {"bar": "unchecked", "least_change_taken_as_resolved": "0.7 eV"}}, "failed": {"a clean boundary's energy": "an error in a change of 0.60 in the logarithm, against a bar of 0.30 and 0.50 for predicting no change"}}, "limits": "Three ordered boundaries stand for a polycrystal's. The sites fill independently, so solutes neither attract nor repel one another, beyond their own images 5 to 10 Å away. Whether the solute would dissolve or precipitate isn't tested. A site is set aside if the boundary rebuilds around it and stays so without the solute. In the small cell one grain can slide about 1 Å towards a solute. Such sites are kept, and their number is rough. A solute with no preference comes out near −0.05 eV, since the sites that are counted can make several monolayers. The boundaries in Ti, hcp Co and Au include twins or other boundaries of low energy, since some that are more general rebuild in the potential. r²SCAN in the DFT code gives hcp Co a fault of −75 mJ/m², against a measured 27 (Korner 1983), and magnetises Pd, which is held nonmagnetic here. The causes are unchecked. A solute with spin starts from one state in each cell, and no lower one is sought. In test cells of non-magnetic metals, of which only Cu's had a grain boundary, other starts lowered none by more than 0.13 eV, except Co in Au (0.7 eV). At the twist boundaries of Ti and hcp Co, the k-mesh lacks some of the cell's symmetry along its long axis, which the DFT code may warn of. The effect wasn't measured.", "values": [{"property": "volume that one dissolved atom adds", "value": -0.259, "unit": "Å³"}, {"property": "free energy of segregation to the boundaries", "value": -0.165, "unit": "eV"}, {"property": "segregation energy at the deepest site that was calculated", "value": -0.238, "unit": "eV"}], "free_energy_of_segregation_eV_by_kelvin": {"400": -0.155, "500": -0.156, "600": -0.158, "700": -0.161, "800": -0.165, "900": -0.169}, "report": "W is bcc here, with a = 3.169 Å and a bulk modulus of 320 GPa.\nIn the grain, Mo (in place of one W, 14 neighbours at 2.74–3.17 Å and the next at 4.48) changes the volume by -0.26 Å³, or -2% of one W atom's. The learned potential PET-OMat relaxed that cell, and r²SCAN's forces on it were too small to ask for a further step.\nThe energy to move one Mo from the grain to each site, without vibrations, so that a negative one attracts it. The learned potential PET-OMat picked and first relaxed these sites, and r²SCAN in the DFT code relaxed them further wherever its forces asked for that. A site's number names a place in that clean boundary, and is the same for every solute in this metal. Its count can take in other sites that are nearly alike.\n  Σ3(111) tilt, clean 2.58 J/m² at 0 K:\n    -0.13 eV, counted as 11.5 sites/nm² (in place of one W, 0.0 Å from site 2, 13 neighbours at 2.69–3.28 Å and the next at 3.98)\n    -0.08 eV, counted as 5.7 sites/nm² (in place of one W, 0.0 Å from site 3, 14 neighbours at 2.87–3.28 Å and the next at 4.48)\n    -0.05 eV, counted as 11.5 sites/nm² (in place of one W, 0.0 Å from site 1, with like sites only 2.49 Å apart, 11 neighbours at 2.48–3.07 Å and the next at 4.14)\n  Σ5(310) tilt, clean 2.38 J/m² at 0 K:\n    -0.11 eV, counted as 12.6 sites/nm² (in place of one W, 0.0 Å from site 1, with like sites only 2.57 Å apart, 13 neighbours at 2.56–3.46 Å and the next at 4.03)\n    -0.10 eV, counted as 6.3 sites/nm² (in place of one W, 0.0 Å from site 2, 14 neighbours at 2.66–3.34 Å and the next at 4.27)\n    -0.03 eV, counted as 12.6 sites/nm² (in place of one W, 0.0 Å from site 4, 14 neighbours at 2.66–3.34 Å and the next at 4.40)\n  Σ5(210) tilt, clean 2.93 J/m² at 0 K:\n    -0.24 eV, counted as 4.5 sites/nm² (in place of one W, 0.2 Å from site 1, 12 neighbours at 2.51–3.32 Å and the next at 3.72)\n    -0.19 eV, counted as 4.5 sites/nm² (in place of one W, 0.1 Å from site 3, 15 neighbours at 2.74–3.49 Å and the next at 4.05)\n    -0.18 eV, counted as 4.5 sites/nm² (in place of one W, 0.2 Å from site 4, 12 neighbours at 2.51–3.24 Å and the next at 3.69)\n    Sites set aside, since the metal stayed rebuilt in the potential once the solute was gone: 2.\nTo the three boundaries together, at 800 K and a quarter of a monolayer, the free energy of segregation is -0.16 eV. It would be -0.17 without the vibrations and thermal expansion, which are the learned potential's, on the structures that it relaxed.", "cells": [{"cell": "clean grain", "k_mesh": [6, 6, 6], "energy_eV": -1330853.9643856292, "stress_GPa": [[0.0317, 0.0, -0.0], [0.0, 0.0317, 0.0], [-0.0, 0.0, 0.0317]], "total_site_moment_bohr_magnetons": 0.0, "start_made_by": "the ideal lattice", "start_angstrom": {"symbols": ["W", "W", "W", "W", "W", "W", "W", "W", "W", "W", "W", "W", "W", "W", "W", "W", "W", "W", "W", "W", "W", "W", "W", "W", "W", "W", "W", "W", "W", "W", "W", "W", "W", "W", "W", "W", "W", "W", "W", "W", "W", "W", "W", "W", "W", "W", "W", "W", "W", "W", "W", "W", "W", "W", "W", "W", "W", "W", "W", "W", "W", "W", "W", "W", "W", "W", "W", "W", "W", "W", "W", "W", "W", "W", "W", "W", "W", "W", "W", "W", "W", "W", "W", "W", "W", "W", "W", "W", "W", "W", "W", "W", "W", "W", "W", "W", "W", "W", "W", "W", "W", "W", "W", "W", "W", "W", "W", "W", "W", "W", "W", "W", "W", "W", "W", "W", "W", "W", "W", "W", "W", "W", "W", "W", "W", "W", "W", "W"], "cell": [[12.6752, 0.0, 0.0], [0.0, 12.6752, 0.0], [0.0, 0.0, 12.6752]], "positions": [[0.0, 0.0, 0.0], [1.5844, 1.5844, 1.5844], [0.0, 0.0, 3.1688], [1.5844, 1.5844, 4.7532], [0.0, 0.0, 6.3376], [1.5844, 1.5844, 7.922], [0.0, 0.0, 9.5064], [1.5844, 1.5844, 11.0908], [0.0, 3.1688, 0.0], [1.5844, 4.7532, 1.5844], [0.0, 3.1688, 3.1688], [1.5844, 4.7532, 4.7532], [0.0, 3.1688, 6.3376], [1.5844, 4.7532, 7.922], [0.0, 3.1688, 9.5064], [1.5844, 4.7532, 11.0908], [0.0, 6.3376, 0.0], [1.5844, 7.922, 1.5844], [0.0, 6.3376, 3.1688], [1.5844, 7.922, 4.7532], [0.0, 6.3376, 6.3376], [1.5844, 7.922, 7.922], [0.0, 6.3376, 9.5064], [1.5844, 7.922, 11.0908], [0.0, 9.5064, 0.0], [1.5844, 11.0908, 1.5844], [0.0, 9.5064, 3.1688], [1.5844, 11.0908, 4.7532], [0.0, 9.5064, 6.3376], [1.5844, 11.0908, 7.922], [0.0, 9.5064, 9.5064], [1.5844, 11.0908, 11.0908], [3.1688, 0.0, 0.0], [4.7532, 1.5844, 1.5844], [3.1688, 0.0, 3.1688], [4.7532, 1.5844, 4.7532], [3.1688, 0.0, 6.3376], [4.7532, 1.5844, 7.922], [3.1688, 0.0, 9.5064], [4.7532, 1.5844, 11.0908], [3.1688, 3.1688, 0.0], [4.7532, 4.7532, 1.5844], [3.1688, 3.1688, 3.1688], [4.7532, 4.7532, 4.7532], [3.1688, 3.1688, 6.3376], [4.7532, 4.7532, 7.922], [3.1688, 3.1688, 9.5064], [4.7532, 4.7532, 11.0908], [3.1688, 6.3376, 0.0], [4.7532, 7.922, 1.5844], [3.1688, 6.3376, 3.1688], [4.7532, 7.922, 4.7532], [3.1688, 6.3376, 6.3376], [4.7532, 7.922, 7.922], [3.1688, 6.3376, 9.5064], [4.7532, 7.922, 11.0908], [3.1688, 9.5064, 0.0], [4.7532, 11.0908, 1.5844], [3.1688, 9.5064, 3.1688], [4.7532, 11.0908, 4.7532], [3.1688, 9.5064, 6.3376], [4.7532, 11.0908, 7.922], [3.1688, 9.5064, 9.5064], [4.7532, 11.0908, 11.0908], [6.3376, 0.0, 0.0], [7.922, 1.5844, 1.5844], [6.3376, 0.0, 3.1688], [7.922, 1.5844, 4.7532], [6.3376, 0.0, 6.3376], [7.922, 1.5844, 7.922], [6.3376, 0.0, 9.5064], [7.922, 1.5844, 11.0908], [6.3376, 3.1688, 0.0], [7.922, 4.7532, 1.5844], [6.3376, 3.1688, 3.1688], [7.922, 4.7532, 4.7532], [6.3376, 3.1688, 6.3376], [7.922, 4.7532, 7.922], [6.3376, 3.1688, 9.5064], [7.922, 4.7532, 11.0908], [6.3376, 6.3376, 0.0], [7.922, 7.922, 1.5844], [6.3376, 6.3376, 3.1688], [7.922, 7.922, 4.7532], [6.3376, 6.3376, 6.3376], [7.922, 7.922, 7.922], [6.3376, 6.3376, 9.5064], [7.922, 7.922, 11.0908], [6.3376, 9.5064, 0.0], [7.922, 11.0908, 1.5844], [6.3376, 9.5064, 3.1688], [7.922, 11.0908, 4.7532], [6.3376, 9.5064, 6.3376], [7.922, 11.0908, 7.922], [6.3376, 9.5064, 9.5064], [7.922, 11.0908, 11.0908], [9.5064, 0.0, 0.0], [11.0908, 1.5844, 1.5844], [9.5064, 0.0, 3.1688], [11.0908, 1.5844, 4.7532], [9.5064, 0.0, 6.3376], [11.0908, 1.5844, 7.922], [9.5064, 0.0, 9.5064], [11.0908, 1.5844, 11.0908], [9.5064, 3.1688, 0.0], [11.0908, 4.7532, 1.5844], [9.5064, 3.1688, 3.1688], [11.0908, 4.7532, 4.7532], [9.5064, 3.1688, 6.3376], [11.0908, 4.7532, 7.922], [9.5064, 3.1688, 9.5064], [11.0908, 4.7532, 11.0908], [9.5064, 6.3376, 0.0], [11.0908, 7.922, 1.5844], [9.5064, 6.3376, 3.1688], [11.0908, 7.922, 4.7532], [9.5064, 6.3376, 6.3376], [11.0908, 7.922, 7.922], [9.5064, 6.3376, 9.5064], [11.0908, 7.922, 11.0908], [9.5064, 9.5064, 0.0], [11.0908, 11.0908, 1.5844], [9.5064, 9.5064, 3.1688], [11.0908, 11.0908, 4.7532], [9.5064, 9.5064, 6.3376], [11.0908, 11.0908, 7.922], [9.5064, 9.5064, 9.5064], [11.0908, 11.0908, 11.0908]]}, "relaxed_by_dft_angstrom": {"symbols": ["W", "W", "W", "W", "W", "W", "W", "W", "W", "W", "W", "W", "W", "W", "W", "W", "W", "W", "W", "W", "W", "W", "W", "W", "W", "W", "W", "W", "W", "W", "W", "W", "W", "W", "W", "W", "W", "W", "W", "W", "W", "W", "W", "W", "W", "W", "W", "W", "W", "W", "W", "W", "W", "W", "W", "W", "W", "W", "W", "W", "W", "W", "W", "W", "W", "W", "W", "W", "W", "W", "W", "W", "W", "W", "W", "W", "W", "W", "W", "W", "W", "W", "W", "W", "W", "W", "W", "W", "W", "W", "W", "W", "W", "W", "W", "W", "W", "W", "W", "W", "W", "W", "W", "W", "W", "W", "W", "W", "W", "W", "W", "W", "W", "W", "W", "W", "W", "W", "W", "W", "W", "W", "W", "W", "W", "W", "W", "W"], "cell": [[12.6752, 0.0, 0.0], [0.0, 12.6752, 0.0], [0.0, 0.0, 12.6752]], "positions": [[-0.0, -0.0, -0.0], [1.5844, 1.5844, 1.5844], [-0.0, -0.0, 3.1688], [1.5844, 1.5844, 4.7532], [-0.0, -0.0, 6.3376], [1.5844, 1.5844, 7.922], [-0.0, -0.0, 9.5064], [1.5844, 1.5844, 11.0908], [-0.0, 3.1688, -0.0], [1.5844, 4.7532, 1.5844], [-0.0, 3.1688, 3.1688], [1.5844, 4.7532, 4.7532], [-0.0, 3.1688, 6.3376], [1.5844, 4.7532, 7.922], [-0.0, 3.1688, 9.5064], [1.5844, 4.7532, 11.0908], [-0.0, 6.3376, -0.0], [1.5844, 7.922, 1.5844], [-0.0, 6.3376, 3.1688], [1.5844, 7.922, 4.7532], [-0.0, 6.3376, 6.3376], [1.5844, 7.922, 7.922], [-0.0, 6.3376, 9.5064], [1.5844, 7.922, 11.0908], [-0.0, 9.5064, -0.0], [1.5844, 11.0908, 1.5844], [-0.0, 9.5064, 3.1688], [1.5844, 11.0908, 4.7532], [-0.0, 9.5064, 6.3376], [1.5844, 11.0908, 7.922], [-0.0, 9.5064, 9.5064], [1.5844, 11.0908, 11.0908], [3.1688, -0.0, -0.0], [4.7532, 1.5844, 1.5844], [3.1688, -0.0, 3.1688], [4.7532, 1.5844, 4.7532], [3.1688, -0.0, 6.3376], [4.7532, 1.5844, 7.922], [3.1688, -0.0, 9.5064], [4.7532, 1.5844, 11.0908], [3.1688, 3.1688, -0.0], [4.7532, 4.7532, 1.5844], [3.1688, 3.1688, 3.1688], [4.7532, 4.7532, 4.7532], [3.1688, 3.1688, 6.3376], [4.7532, 4.7532, 7.922], [3.1688, 3.1688, 9.5064], [4.7532, 4.7532, 11.0908], [3.1688, 6.3376, -0.0], [4.7532, 7.922, 1.5844], [3.1688, 6.3376, 3.1688], [4.7532, 7.922, 4.7532], [3.1688, 6.3376, 6.3376], [4.7532, 7.922, 7.922], [3.1688, 6.3376, 9.5064], [4.7532, 7.922, 11.0908], [3.1688, 9.5064, -0.0], [4.7532, 11.0908, 1.5844], [3.1688, 9.5064, 3.1688], [4.7532, 11.0908, 4.7532], [3.1688, 9.5064, 6.3376], [4.7532, 11.0908, 7.922], [3.1688, 9.5064, 9.5064], [4.7532, 11.0908, 11.0908], [6.3376, -0.0, -0.0], [7.922, 1.5844, 1.5844], [6.3376, -0.0, 3.1688], [7.922, 1.5844, 4.7532], [6.3376, -0.0, 6.3376], [7.922, 1.5844, 7.922], [6.3376, -0.0, 9.5064], [7.922, 1.5844, 11.0908], [6.3376, 3.1688, -0.0], [7.922, 4.7532, 1.5844], [6.3376, 3.1688, 3.1688], [7.922, 4.7532, 4.7532], [6.3376, 3.1688, 6.3376], [7.922, 4.7532, 7.922], [6.3376, 3.1688, 9.5064], [7.922, 4.7532, 11.0908], [6.3376, 6.3376, -0.0], [7.922, 7.922, 1.5844], [6.3376, 6.3376, 3.1688], [7.922, 7.922, 4.7532], [6.3376, 6.3376, 6.3376], [7.922, 7.922, 7.922], [6.3376, 6.3376, 9.5064], [7.922, 7.922, 11.0908], [6.3376, 9.5064, -0.0], [7.922, 11.0908, 1.5844], [6.3376, 9.5064, 3.1688], [7.922, 11.0908, 4.7532], [6.3376, 9.5064, 6.3376], [7.922, 11.0908, 7.922], [6.3376, 9.5064, 9.5064], [7.922, 11.0908, 11.0908], [9.5064, -0.0, -0.0], [11.0908, 1.5844, 1.5844], [9.5064, -0.0, 3.1688], [11.0908, 1.5844, 4.7532], [9.5064, -0.0, 6.3376], [11.0908, 1.5844, 7.922], [9.5064, -0.0, 9.5064], [11.0908, 1.5844, 11.0908], [9.5064, 3.1688, -0.0], [11.0908, 4.7532, 1.5844], [9.5064, 3.1688, 3.1688], [11.0908, 4.7532, 4.7532], [9.5064, 3.1688, 6.3376], [11.0908, 4.7532, 7.922], [9.5064, 3.1688, 9.5064], [11.0908, 4.7532, 11.0908], [9.5064, 6.3376, -0.0], [11.0908, 7.922, 1.5844], [9.5064, 6.3376, 3.1688], [11.0908, 7.922, 4.7532], [9.5064, 6.3376, 6.3376], [11.0908, 7.922, 7.922], [9.5064, 6.3376, 9.5064], [11.0908, 7.922, 11.0908], [9.5064, 9.5064, -0.0], [11.0908, 11.0908, 1.5844], [9.5064, 9.5064, 3.1688], [11.0908, 11.0908, 4.7532], [9.5064, 9.5064, 6.3376], [11.0908, 11.0908, 7.922], [9.5064, 9.5064, 9.5064], [11.0908, 11.0908, 11.0908]]}}, {"cell": "grain with one Mo", "site": "in place of one W, 14 neighbours at 2.74–3.17 Å and the next at 4.48", "energy_from_the_grain_eV": 0.0, "k_mesh": [6, 6, 6], "energy_eV": -1325424.2644377693, "stress_GPa": [[0.0723, -0.0, -0.0], [-0.0, 0.0723, -0.0], [-0.0, -0.0, 0.0723]], "total_site_moment_bohr_magnetons": 0.0, "start_made_by": "relaxation in the learned potential PET-OMat", "start_angstrom": {"symbols": ["Mo", "W", "W", "W", "W", "W", "W", "W", "W", "W", "W", "W", "W", "W", "W", "W", "W", "W", "W", "W", "W", "W", "W", "W", "W", "W", "W", "W", "W", "W", "W", "W", "W", "W", "W", "W", "W", "W", "W", "W", "W", "W", "W", "W", "W", "W", "W", "W", "W", "W", "W", "W", "W", "W", "W", "W", "W", "W", "W", "W", "W", "W", "W", "W", "W", "W", "W", "W", "W", "W", "W", "W", "W", "W", "W", "W", "W", "W", "W", "W", "W", "W", "W", "W", "W", "W", "W", "W", "W", "W", "W", "W", "W", "W", "W", "W", "W", "W", "W", "W", "W", "W", "W", "W", "W", "W", "W", "W", "W", "W", "W", "W", "W", "W", "W", "W", "W", "W", "W", "W", "W", "W", "W", "W", "W", "W", "W", "W"], "cell": [[12.6752, 0.0, 0.0], [0.0, 12.6752, 0.0], [0.0, 0.0, 12.6752]], "positions": [[0.000457, 0.001355, 0.004553], [1.583446, 1.584345, 1.587542], [0.000457, 0.001355, 3.173298], [1.584759, 1.585657, 4.757759], [0.000457, 0.001355, 6.342153], [1.584759, 1.585657, 7.926546], [0.000457, 0.001355, 9.511008], [1.583446, 1.584345, 11.096764], [0.000457, 3.1701, 0.004553], [1.584759, 4.754562, 1.588854], [0.000457, 3.169193, 3.17239], [1.584678, 4.754268, 4.757465], [0.000457, 3.170039, 6.342153], [1.584678, 4.754268, 7.926841], [0.000457, 3.169193, 9.511915], [1.584759, 4.754562, 11.095451], [0.000457, 6.338955, 0.004553], [1.584759, 7.923349, 1.588854], [0.000457, 6.338955, 3.173236], [1.584678, 7.923643, 4.757465], [0.000457, 6.338955, 6.342153], [1.584678, 7.923643, 7.926841], [0.000457, 6.338955, 9.51107], [1.584759, 7.923349, 11.095451], [0.000457, 9.50781, 0.004553], [1.583446, 11.093566, 1.587542], [0.000457, 9.508718, 3.17239], [1.584759, 11.092254, 4.757759], [0.000457, 9.507872, 6.342153], [1.584759, 11.092254, 7.926546], [0.000457, 9.508718, 9.511915], [1.583446, 11.093566, 11.096764], [3.169202, 0.001355, 0.004553], [4.753664, 1.585657, 1.588854], [3.168295, 0.001355, 3.17239], [4.753369, 1.585576, 4.757465], [3.16914, 0.001355, 6.342153], [4.753369, 1.585576, 7.926841], [3.168295, 0.001355, 9.511915], [4.753664, 1.585657, 11.095451], [3.168295, 3.169193, 0.004553], [4.753369, 4.754268, 1.588773], [3.168456, 3.169355, 3.172552], [4.753471, 4.754369, 4.757567], [3.169339, 3.170237, 6.342153], [4.753471, 4.754369, 7.926739], [3.168456, 3.169355, 9.511754], [4.753369, 4.754268, 11.095532], [3.16914, 6.338955, 0.004553], [4.753369, 7.923643, 1.588773], [3.169339, 6.338955, 3.173434], [4.753471, 7.923541, 4.757567], [3.169171, 6.338955, 6.342153], [4.753471, 7.923541, 7.926739], [3.169339, 6.338955, 9.510871], [4.753369, 7.923643, 11.095532], [3.168295, 9.508718, 0.004553], [4.753664, 11.092254, 1.588854], [3.168456, 9.508556, 3.172552], [4.753369, 11.092335, 4.757465], [3.169339, 9.507674, 6.342153], [4.753369, 11.092335, 7.926841], [3.168456, 9.508556, 9.511754], [4.753664, 11.092254, 11.095451], [6.338057, 0.001355, 0.004553], [7.922451, 1.585657, 1.588854], [6.338057, 0.001355, 3.173236], [7.922745, 1.585576, 4.757465], [6.338057, 0.001355, 6.342153], [7.922745, 1.585576, 7.926841], [6.338057, 0.001355, 9.51107], [7.922451, 1.585657, 11.095451], [6.338057, 3.170039, 0.004553], [7.922745, 4.754268, 1.588773], [6.338057, 3.170237, 3.173434], [7.922643, 4.754369, 4.757567], [6.338057, 3.170069, 6.342153], [7.922643, 4.754369, 7.926739], [6.338057, 3.170237, 9.510871], [7.922745, 4.754268, 11.095532], [6.338057, 6.338955, 0.004553], [7.922745, 7.923643, 1.588773], [6.338057, 6.338955, 3.173266], [7.922643, 7.923541, 4.757567], [6.338057, 6.338955, 6.342153], [7.922643, 7.923541, 7.926739], [6.338057, 6.338955, 9.511039], [7.922745, 7.923643, 11.095532], [6.338057, 9.507872, 0.004553], [7.922451, 11.092254, 1.588854], [6.338057, 9.507674, 3.173434], [7.922745, 11.092335, 4.757465], [6.338057, 9.507842, 6.342153], [7.922745, 11.092335, 7.926841], [6.338057, 9.507674, 9.510871], [7.922451, 11.092254, 11.095451], [9.506912, 0.001355, 0.004553], [11.092668, 1.584345, 1.587542], [9.50782, 0.001355, 3.17239], [11.091356, 1.585657, 4.757759], [9.506974, 0.001355, 6.342153], [11.091356, 1.585657, 7.926546], [9.50782, 0.001355, 9.511915], [11.092668, 1.584345, 11.096764], [9.50782, 3.169193, 0.004553], [11.091356, 4.754562, 1.588854], [9.507658, 3.169355, 3.172552], [11.091437, 4.754268, 4.757465], [9.506776, 3.170237, 6.342153], [11.091437, 4.754268, 7.926841], [9.507658, 3.169355, 9.511754], [11.091356, 4.754562, 11.095451], [9.506974, 6.338955, 0.004553], [11.091356, 7.923349, 1.588854], [9.506776, 6.338955, 3.173434], [11.091437, 7.923643, 4.757465], [9.506944, 6.338955, 6.342153], [11.091437, 7.923643, 7.926841], [9.506776, 6.338955, 9.510871], [11.091356, 7.923349, 11.095451], [9.50782, 9.508718, 0.004553], [11.092668, 11.093566, 1.587542], [9.507658, 9.508556, 3.172552], [11.091356, 11.092254, 4.757759], [9.506776, 9.507674, 6.342153], [11.091356, 11.092254, 7.926546], [9.507658, 9.508556, 9.511754], [11.092668, 11.093566, 11.096764]]}, "relaxed_by_dft_angstrom": {"symbols": ["Mo", "W", "W", "W", "W", "W", "W", "W", "W", "W", "W", "W", "W", "W", "W", "W", "W", "W", "W", "W", "W", "W", "W", "W", "W", "W", "W", "W", "W", "W", "W", "W", "W", "W", "W", "W", "W", "W", "W", "W", "W", "W", "W", "W", "W", "W", "W", "W", "W", "W", "W", "W", "W", "W", "W", "W", "W", "W", "W", "W", "W", "W", "W", "W", "W", "W", "W", "W", "W", "W", "W", "W", "W", "W", "W", "W", "W", "W", "W", "W", "W", "W", "W", "W", "W", "W", "W", "W", "W", "W", "W", "W", "W", "W", "W", "W", "W", "W", "W", "W", "W", "W", "W", "W", "W", "W", "W", "W", "W", "W", "W", "W", "W", "W", "W", "W", "W", "W", "W", "W", "W", "W", "W", "W", "W", "W", "W", "W"], "cell": [[12.6752, 0.0, 0.0], [0.0, 12.6752, 0.0], [0.0, 0.0, 12.6752]], "positions": [[0.000457, 0.001355, 0.004553], [1.583446, 1.584345, 1.587542], [0.000457, 0.001355, 3.173298], [1.584759, 1.585657, 4.757759], [0.000457, 0.001355, 6.342153], [1.584759, 1.585657, 7.926546], [0.000457, 0.001355, 9.511008], [1.583446, 1.584345, 11.096764], [0.000457, 3.1701, 0.004553], [1.584759, 4.754562, 1.588854], [0.000457, 3.169193, 3.17239], [1.584678, 4.754268, 4.757465], [0.000457, 3.170039, 6.342153], [1.584678, 4.754268, 7.926841], [0.000457, 3.169193, 9.511915], [1.584759, 4.754562, 11.095451], [0.000457, 6.338955, 0.004553], [1.584759, 7.923349, 1.588854], [0.000457, 6.338955, 3.173236], [1.584678, 7.923643, 4.757465], [0.000457, 6.338955, 6.342153], [1.584678, 7.923643, 7.926841], [0.000457, 6.338955, 9.51107], [1.584759, 7.923349, 11.095451], [0.000457, 9.50781, 0.004553], [1.583446, 11.093566, 1.587542], [0.000457, 9.508718, 3.17239], [1.584759, 11.092254, 4.757759], [0.000457, 9.507872, 6.342153], [1.584759, 11.092254, 7.926546], [0.000457, 9.508718, 9.511915], [1.583446, 11.093566, 11.096764], [3.169202, 0.001355, 0.004553], [4.753664, 1.585657, 1.588854], [3.168295, 0.001355, 3.17239], [4.753369, 1.585576, 4.757465], [3.16914, 0.001355, 6.342153], [4.753369, 1.585576, 7.926841], [3.168295, 0.001355, 9.511915], [4.753664, 1.585657, 11.095451], [3.168295, 3.169193, 0.004553], [4.753369, 4.754268, 1.588773], [3.168456, 3.169355, 3.172552], [4.753471, 4.754369, 4.757567], [3.169339, 3.170237, 6.342153], [4.753471, 4.754369, 7.926739], [3.168456, 3.169355, 9.511754], [4.753369, 4.754268, 11.095532], [3.16914, 6.338955, 0.004553], [4.753369, 7.923643, 1.588773], [3.169339, 6.338955, 3.173434], [4.753471, 7.923541, 4.757567], [3.169171, 6.338955, 6.342153], [4.753471, 7.923541, 7.926739], [3.169339, 6.338955, 9.510871], [4.753369, 7.923643, 11.095532], [3.168295, 9.508718, 0.004553], [4.753664, 11.092254, 1.588854], [3.168456, 9.508556, 3.172552], [4.753369, 11.092335, 4.757465], [3.169339, 9.507674, 6.342153], [4.753369, 11.092335, 7.926841], [3.168456, 9.508556, 9.511754], [4.753664, 11.092254, 11.095451], [6.338057, 0.001355, 0.004553], [7.922451, 1.585657, 1.588854], [6.338057, 0.001355, 3.173236], [7.922745, 1.585576, 4.757465], [6.338057, 0.001355, 6.342153], [7.922745, 1.585576, 7.926841], [6.338057, 0.001355, 9.51107], [7.922451, 1.585657, 11.095451], [6.338057, 3.170039, 0.004553], [7.922745, 4.754268, 1.588773], [6.338057, 3.170237, 3.173434], [7.922643, 4.754369, 4.757567], [6.338057, 3.170069, 6.342153], [7.922643, 4.754369, 7.926739], [6.338057, 3.170237, 9.510871], [7.922745, 4.754268, 11.095532], [6.338057, 6.338955, 0.004553], [7.922745, 7.923643, 1.588773], [6.338057, 6.338955, 3.173266], [7.922643, 7.923541, 4.757567], [6.338057, 6.338955, 6.342153], [7.922643, 7.923541, 7.926739], [6.338057, 6.338955, 9.511039], [7.922745, 7.923643, 11.095532], [6.338057, 9.507872, 0.004553], [7.922451, 11.092254, 1.588854], [6.338057, 9.507674, 3.173434], [7.922745, 11.092335, 4.757465], [6.338057, 9.507842, 6.342153], [7.922745, 11.092335, 7.926841], [6.338057, 9.507674, 9.510871], [7.922451, 11.092254, 11.095451], [9.506912, 0.001355, 0.004553], [11.092668, 1.584345, 1.587542], [9.50782, 0.001355, 3.17239], [11.091356, 1.585657, 4.757759], [9.506974, 0.001355, 6.342153], [11.091356, 1.585657, 7.926546], [9.50782, 0.001355, 9.511915], [11.092668, 1.584345, 11.096764], [9.50782, 3.169193, 0.004553], [11.091356, 4.754562, 1.588854], [9.507658, 3.169355, 3.172552], [11.091437, 4.754268, 4.757465], [9.506776, 3.170237, 6.342153], [11.091437, 4.754268, 7.926841], [9.507658, 3.169355, 9.511754], [11.091356, 4.754562, 11.095451], [9.506974, 6.338955, 0.004553], [11.091356, 7.923349, 1.588854], [9.506776, 6.338955, 3.173434], [11.091437, 7.923643, 4.757465], [9.506944, 6.338955, 6.342153], [11.091437, 7.923643, 7.926841], [9.506776, 6.338955, 9.510871], [11.091356, 7.923349, 11.095451], [9.50782, 9.508718, 0.004553], [11.092668, 11.093566, 1.587542], [9.507658, 9.508556, 3.172552], [11.091356, 11.092254, 4.757759], [9.506776, 9.507674, 6.342153], [11.091356, 11.092254, 7.926546], [9.507658, 9.508556, 9.511754], [11.092668, 11.093566, 11.096764]]}}, {"cell": "clean Σ3(111) tilt boundary", "k_mesh": [5, 5, 2], "energy_eV": -998118.0298213629, "stress_GPa": [[3.2011, 0.0045, -0.0], [0.0045, 3.2063, 0.0], [-0.0, 0.0, 0.6049]], "total_site_moment_bohr_magnetons": 0.0, "start_made_by": "relaxation in the learned potential PET-OMat", "start_angstrom": {"symbols": ["W", "W", "W", "W", "W", "W", "W", "W", "W", "W", "W", "W", "W", "W", "W", "W", "W", "W", "W", "W", "W", "W", "W", "W", "W", "W", "W", "W", "W", "W", "W", "W", "W", "W", "W", "W", "W", "W", "W", "W", "W", "W", "W", "W", "W", "W", "W", "W", "W", "W", "W", "W", "W", "W", "W", "W", "W", "W", "W", "W", "W", "W", "W", "W", "W", "W", "W", "W", "W", "W", "W", "W", "W", "W", "W", "W", "W", "W", "W", "W", "W", "W", "W", "W", "W", "W", "W", "W", "W", "W", "W", "W", "W", "W", "W", "W"], "cell": [[8.96272, -0.0, -0.0], [4.48136, 7.761943, -0.0], [-2.24068, 1.293657, 22.683283]], "positions": [[3.373783, 1.951391, 17.48035], [5.614534, 3.245007, 18.725477], [7.855053, 4.538757, 19.48855], [3.374066, 1.951228, 20.377689], [5.614447, 3.245057, 21.345914], [7.854928, 4.538829, 22.229298], [1.132801, 0.657908, 0.478503], [3.373283, 1.95168, 1.361887], [5.613664, 3.245509, 2.330112], [1.132676, 0.65798, 3.219251], [3.373195, 1.95173, 3.982324], [5.613946, 3.245346, 5.227451], [5.614208, 3.245195, 16.236951], [3.373164, 4.539063, 15.473301], [3.37325, 1.951699, 14.583852], [5.613972, 3.245331, 13.614098], [3.37338, 4.538938, 12.741907], [3.373524, 1.95154, 11.819066], [5.614205, 3.245197, 10.888735], [1.132989, 0.657799, 9.965894], [3.373757, 1.951406, 9.093703], [5.614479, 3.245039, 8.123949], [1.133206, 0.657674, 7.2345], [3.373521, 1.951542, 6.47085], [5.614463, 5.832362, 17.48035], [7.855214, 7.125979, 18.725477], [10.095733, 8.419729, 19.48855], [5.614745, 5.832199, 20.377689], [7.855127, 7.126029, 21.345914], [10.095608, 8.419801, 22.229298], [3.373481, 4.538879, 0.478503], [5.613963, 5.832651, 1.361887], [7.854344, 7.126481, 2.330112], [3.373356, 4.538952, 3.219251], [5.613875, 5.832702, 3.982324], [7.854626, 7.126318, 5.227451], [7.854888, 7.126167, 16.236951], [5.613844, 8.420034, 15.473301], [5.61393, 5.83267, 14.583852], [7.854652, 7.126303, 13.614098], [5.61406, 8.419909, 12.741907], [5.614204, 5.832512, 11.819066], [7.854885, 7.126169, 10.888735], [3.373669, 4.538771, 9.965894], [5.614437, 5.832377, 9.093703], [7.855159, 7.12601, 8.123949], [3.373886, 4.538646, 7.2345], [5.614201, 5.832514, 6.47085], [-1.107577, 1.951391, 17.48035], [1.133174, 3.245007, 18.725477], [3.373693, 4.538757, 19.48855], [-1.107294, 1.951228, 20.377689], [1.133087, 3.245057, 21.345914], [3.373568, 4.538829, 22.229298], [5.614161, 0.657908, 0.478503], [7.854642, 1.95168, 1.361887], [10.095024, 3.245509, 2.330112], [5.614036, 0.65798, 3.219251], [7.854555, 1.95173, 3.982324], [10.095306, 3.245346, 5.227451], [1.132848, 3.245195, 16.236951], [7.854524, 4.539063, 15.473301], [7.85461, 1.951699, 14.583852], [1.132612, 3.245331, 13.614098], [7.85474, 4.538938, 12.741907], [7.854884, 1.95154, 11.819066], [1.132845, 3.245197, 10.888735], [5.614349, 0.657799, 9.965894], [7.855117, 1.951406, 9.093703], [1.133119, 3.245039, 8.123949], [5.614566, 0.657674, 7.2345], [7.854881, 1.951542, 6.47085], [1.133103, 5.832362, 17.48035], [3.373854, 7.125979, 18.725477], [5.614373, 8.419729, 19.48855], [1.133386, 5.832199, 20.377689], [3.373767, 7.126029, 21.345914], [5.614248, 8.419801, 22.229298], [7.854841, 4.538879, 0.478503], [10.095322, 5.832651, 1.361887], [12.335704, 7.126481, 2.330112], [7.854716, 4.538952, 3.219251], [10.095235, 5.832702, 3.982324], [12.335986, 7.126318, 5.227451], [3.373528, 7.126167, 16.236951], [10.095204, 8.420034, 15.473301], [10.09529, 5.83267, 14.583852], [3.373292, 7.126303, 13.614098], [10.09542, 8.419909, 12.741907], [10.095564, 5.832512, 11.819066], [3.373525, 7.126169, 10.888735], [7.855029, 4.538771, 9.965894], [10.095797, 5.832377, 9.093703], [3.373799, 7.12601, 8.123949], [7.855245, 4.538646, 7.2345], [10.095561, 5.832514, 6.47085]]}, "relaxed_by_dft_angstrom": {"symbols": ["W", "W", "W", "W", "W", "W", "W", "W", "W", "W", "W", "W", "W", "W", "W", "W", "W", "W", "W", "W", "W", "W", "W", "W", "W", "W", "W", "W", "W", "W", "W", "W", "W", "W", "W", "W", "W", "W", "W", "W", "W", "W", "W", "W", "W", "W", "W", "W", "W", "W", "W", "W", "W", "W", "W", "W", "W", "W", "W", "W", "W", "W", "W", "W", "W", "W", "W", "W", "W", "W", "W", "W", "W", "W", "W", "W", "W", "W", "W", "W", "W", "W", "W", "W", "W", "W", "W", "W", "W", "W", "W", "W", "W", "W", "W", "W"], "cell": [[8.96272, 0.0, 0.0], [4.48136, 7.761943, 0.0], [-2.24068, 1.293657, 22.683283]], "positions": [[3.37345, 1.951583, 17.48807], [5.614173, 3.245215, 18.728719], [7.8549, 4.538845, 19.471028], [3.373553, 1.951524, 20.388191], [5.614162, 3.245222, 21.335154], [7.854886, 4.538853, 22.244527], [1.132843, 0.657884, 0.463274], [3.373567, 1.951516, 1.372647], [5.614177, 3.245213, 2.31961], [1.132829, 0.657892, 3.236773], [3.373556, 1.951522, 3.979082], [5.61428, 3.245154, 5.219731], [5.614155, 3.245226, 16.237531], [3.373458, 4.538893, 15.479676], [3.373469, 1.951572, 14.577424], [5.614112, 3.245251, 13.626086], [3.373487, 4.538876, 12.730171], [3.373558, 1.951521, 11.828872], [5.614171, 3.245217, 10.878929], [1.132883, 0.657861, 9.97763], [3.373617, 1.951486, 9.081715], [5.614261, 3.245165, 8.130377], [1.132911, 0.657844, 7.228125], [3.373575, 1.951511, 6.47027], [5.61413, 5.832555, 17.48807], [7.854853, 7.126187, 18.728719], [10.09558, 8.419817, 19.471028], [5.614233, 5.832495, 20.388191], [7.854842, 7.126193, 21.335154], [10.095566, 8.419825, 22.244527], [3.373523, 4.538855, 0.463274], [5.614247, 5.832487, 1.372647], [7.854857, 7.126185, 2.31961], [3.373509, 4.538863, 3.236773], [5.614236, 5.832494, 3.979082], [7.85496, 7.126125, 5.219731], [7.854835, 7.126198, 16.237531], [5.614138, 8.419864, 15.479676], [5.614149, 5.832544, 14.577424], [7.854792, 7.126222, 13.626086], [5.614167, 8.419848, 12.730171], [5.614238, 5.832492, 11.828872], [7.854851, 7.126188, 10.878929], [3.373563, 4.538832, 9.97763], [5.614297, 5.832458, 9.081715], [7.854941, 7.126136, 8.130377], [3.373591, 4.538816, 7.228125], [5.614255, 5.832483, 6.47027], [-1.10791, 1.951583, 17.48807], [1.132813, 3.245215, 18.728719], [3.37354, 4.538845, 19.471028], [-1.107807, 1.951524, 20.388191], [1.132802, 3.245222, 21.335154], [3.373526, 4.538853, 22.244527], [5.614203, 0.657884, 0.463274], [7.854927, 1.951516, 1.372647], [10.095537, 3.245213, 2.31961], [5.614189, 0.657892, 3.236773], [7.854916, 1.951522, 3.979082], [10.09564, 3.245154, 5.219731], [1.132795, 3.245226, 16.237531], [7.854818, 4.538893, 15.479676], [7.854829, 1.951572, 14.577424], [1.132752, 3.245251, 13.626086], [7.854847, 4.538876, 12.730171], [7.854918, 1.951521, 11.828872], [1.132811, 3.245217, 10.878929], [5.614243, 0.657861, 9.97763], [7.854977, 1.951486, 9.081715], [1.132901, 3.245165, 8.130377], [5.614271, 0.657844, 7.228125], [7.854935, 1.951511, 6.47027], [1.13277, 5.832555, 17.48807], [3.373493, 7.126187, 18.728719], [5.61422, 8.419817, 19.471028], [1.132873, 5.832495, 20.388191], [3.373482, 7.126193, 21.335154], [5.614206, 8.419825, 22.244527], [7.854883, 4.538855, 0.463274], [10.095607, 5.832487, 1.372647], [12.336217, 7.126185, 2.31961], [7.854869, 4.538863, 3.236773], [10.095596, 5.832494, 3.979082], [12.33632, 7.126125, 5.219731], [3.373475, 7.126198, 16.237531], [10.095498, 8.419864, 15.479676], [10.095509, 5.832544, 14.577424], [3.373432, 7.126222, 13.626086], [10.095527, 8.419848, 12.730171], [10.095598, 5.832492, 11.828872], [3.373491, 7.126188, 10.878929], [7.854923, 4.538832, 9.97763], [10.095657, 5.832458, 9.081715], [3.373581, 7.126136, 8.130377], [7.854951, 4.538816, 7.228125], [10.095615, 5.832483, 6.47027]]}}, {"cell": "Σ3(111) tilt boundary with one Mo", "site": "in place of one W, 0.0 Å from site 2, 13 neighbours at 2.69–3.28 Å and the next at 3.98", "energy_from_the_grain_eV": -0.129, "k_mesh": [5, 5, 2], "energy_eV": -992688.4590431959, "stress_GPa": [[3.2358, 0.0042, -0.0004], [0.0042, 3.2406, 0.0003], [-0.0004, 0.0003, 0.7181]], "total_site_moment_bohr_magnetons": 0.0, "start_made_by": "relaxation in the learned potential PET-OMat", "start_angstrom": {"symbols": ["W", "W", "W", "W", "W", "W", "W", "W", "W", "W", "W", "W", "W", "W", "W", "W", "W", "W", "W", "W", "W", "W", "W", "W", "W", "W", "W", "W", "W", "W", "W", "W", "W", "W", "W", "W", "W", "W", "W", "W", "W", "W", "W", "W", "W", "W", "W", "W", "W", "W", "W", "W", "W", "W", "W", "W", "W", "W", "W", "W", "W", "W", "W", "W", "W", "W", "W", "W", "W", "W", "Mo", "W", "W", "W", "W", "W", "W", "W", "W", "W", "W", "W", "W", "W", "W", "W", "W", "W", "W", "W", "W", "W", "W", "W", "W", "W"], "cell": [[8.96272, 0.0, 0.0], [4.48136, 7.761943, 0.0], [-2.24068, 1.293657, 22.683283]], "positions": [[3.37488, 1.955198, 17.492388], [5.615519, 3.248881, 18.734016], [7.855954, 4.542678, 19.476092], [3.374946, 1.955162, 20.394457], [5.615271, 3.249025, 21.340625], [7.85615, 4.542564, 22.25024], [1.134103, 0.661865, 0.468744], [3.374966, 1.95515, 1.379482], [5.615477, 3.248399, 2.325513], [1.133883, 0.661428, 3.24212], [3.374712, 1.955296, 3.988712], [5.615715, 3.253547, 5.223192], [5.61432, 3.249637, 16.242349], [3.373803, 4.543219, 15.483875], [3.374039, 1.955684, 14.582254], [5.614836, 3.249355, 13.629709], [3.374419, 4.54283, 12.733869], [3.37475, 1.955275, 11.832413], [5.615193, 3.248722, 10.881869], [1.133864, 0.661603, 9.980614], [3.374059, 1.955672, 9.08674], [5.614989, 3.247731, 8.132122], [1.133246, 0.663275, 7.231789], [3.379729, 1.9524, 6.478896], [5.615499, 5.836206, 17.492318], [7.856198, 7.129851, 18.734016], [10.096634, 8.42365, 19.47605], [5.61562, 5.836136, 20.394212], [7.85595, 7.129993, 21.340625], [10.096736, 8.423591, 22.249735], [3.374552, 4.542436, 0.468744], [5.615323, 5.836308, 1.377572], [7.856594, 7.130129, 2.325513], [3.37482, 4.542845, 3.24212], [5.615591, 5.836153, 3.984109], [7.852255, 7.127349, 5.223192], [7.854944, 7.130511, 16.242349], [5.614411, 8.424065, 15.483875], [5.614862, 5.836574, 14.581792], [7.855447, 7.130206, 13.629709], [5.615056, 8.423727, 12.733869], [5.615262, 5.836343, 11.831624], [7.856173, 7.130213, 10.881869], [3.374659, 4.542774, 9.980614], [5.615092, 5.836441, 9.08417], [7.85693, 7.130886, 8.132122], [3.372901, 4.542473, 7.231789], [5.614484, 5.836792, 6.474677], [-1.106553, 1.955237, 17.492389], [1.134219, 3.248845, 18.734178], [3.374637, 4.542644, 19.475985], [-1.106402, 1.955212, 20.3943], [1.133884, 3.249039, 21.340703], [3.374814, 4.542479, 22.249709], [5.615466, 0.661596, 0.468866], [7.855701, 1.955197, 1.379458], [10.096877, 3.248881, 2.327113], [5.615205, 0.661748, 3.246267], [7.85642, 1.95522, 3.98863], [10.096966, 3.24883, 5.227548], [1.13298, 3.249561, 16.242561], [7.855031, 4.543211, 15.483865], [7.855525, 1.955617, 14.582272], [1.133449, 3.249291, 13.630117], [7.855772, 4.542784, 12.733849], [7.855631, 1.955193, 11.832328], [1.133764, 3.249108, 10.883592], [5.615167, 0.661769, 9.978323], [7.85587, 1.955508, 9.08651], [1.133569, 3.249222, 8.133126], [5.614609, 0.66209, 7.235308], [7.849445, 1.95248, 6.478593], [1.13413, 5.836216, 17.492389], [3.374853, 7.129844, 18.733831], [5.615325, 8.423629, 19.475985], [1.134228, 5.836097, 20.3943], [3.374523, 7.130034, 21.340267], [5.615556, 8.423559, 22.249709], [7.856384, 4.54243, 0.468676], [10.096652, 5.836639, 1.379458], [12.337065, 7.130137, 2.325528], [7.855706, 4.542821, 3.24204], [10.096991, 5.836005, 3.98863], [12.341808, 7.127398, 5.223339], [3.373561, 7.13059, 16.242225], [10.095689, 8.424196, 15.483379], [10.096201, 5.836581, 14.582272], [3.3742, 7.13022, 13.62963], [10.096364, 8.423806, 12.733642], [10.096622, 5.836701, 11.832328], [3.374252, 7.13019, 10.881872], [7.855758, 4.542792, 9.980557], [10.096467, 5.836336, 9.08651], [3.372964, 7.130934, 8.132088], [7.856273, 4.542494, 7.231638], [10.095878, 5.843415, 6.478593]]}, "relaxed_by_dft_angstrom": {"symbols": ["W", "W", "W", "W", "W", "W", "W", "W", "W", "W", "W", "W", "W", "W", "W", "W", "W", "W", "W", "W", "W", "W", "W", "W", "W", "W", "W", "W", "W", "W", "W", "W", "W", "W", "W", "W", "W", "W", "W", "W", "W", "W", "W", "W", "W", "W", "W", "W", "W", "W", "W", "W", "W", "W", "W", "W", "W", "W", "W", "W", "W", "W", "W", "W", "W", "W", "W", "W", "W", "W", "Mo", "W", "W", "W", "W", "W", "W", "W", "W", "W", "W", "W", "W", "W", "W", "W", "W", "W", "W", "W", "W", "W", "W", "W", "W", "W"], "cell": [[8.96272, 0.0, 0.0], [4.48136, 7.761943, 0.0], [-2.24068, 1.293657, 22.683283]], "positions": [[3.374472, 1.955435, 17.492592], [5.615304, 3.248778, 18.73379], [7.856151, 4.542565, 19.475419], [3.374829, 1.955229, 20.393365], [5.615638, 3.249008, 21.340697], [7.856151, 4.542565, 22.250075], [1.134115, 0.661583, 0.46904], [3.37556, 1.954806, 1.380154], [5.615463, 3.247838, 2.326004], [1.134095, 0.66188, 3.241018], [3.373004, 1.956283, 3.989486], [5.615114, 3.25582, 5.2244], [5.614895, 3.24945, 16.242774], [3.37422, 4.542913, 15.48441], [3.374005, 1.955704, 14.582329], [5.614814, 3.249694, 13.63017], [3.374162, 4.542907, 12.734621], [3.37478, 1.955257, 11.832419], [5.614831, 3.248661, 10.882316], [1.133534, 0.661867, 9.98105], [3.374682, 1.955313, 9.086495], [5.614958, 3.24948, 8.132145], [1.133666, 0.662789, 7.231544], [3.379395, 1.952592, 6.479114], [5.614967, 5.836513, 17.492248], [7.85618, 7.130088, 18.73379], [10.096785, 8.423563, 19.475947], [5.615579, 5.83616, 20.393058], [7.856147, 7.129685, 21.340697], [10.096484, 8.423737, 22.250214], [3.374802, 4.542567, 0.46904], [5.615531, 5.836187, 1.376396], [7.857074, 7.130421, 2.326004], [3.374535, 4.542435, 3.241018], [5.615468, 5.836224, 3.982343], [7.849987, 7.126733, 5.2244], [7.855394, 7.130107, 16.242774], [5.614884, 8.423857, 15.48441], [5.614824, 5.836595, 14.581496], [7.855141, 7.130055, 13.63017], [5.61486, 8.42391, 12.734621], [5.614866, 5.836571, 11.832295], [7.856045, 7.130557, 10.882316], [3.374265, 4.542928, 9.98105], [5.61499, 5.8365, 9.084303], [7.855399, 7.130037, 8.132145], [3.373533, 4.542352, 7.231544], [5.614983, 5.836504, 6.472519], [-1.107235, 1.955406, 17.492401], [1.134195, 3.248859, 18.733724], [3.374784, 4.542519, 19.476039], [-1.106495, 1.955285, 20.393053], [1.133879, 3.249042, 21.340805], [3.374809, 4.542148, 22.250198], [5.615525, 0.661562, 0.469131], [7.85544, 1.954827, 1.380212], [10.096812, 3.248919, 2.324675], [5.615417, 0.661625, 3.251592], [7.857956, 1.956277, 3.989475], [10.096528, 3.249083, 5.222044], [1.133452, 3.249288, 16.242792], [7.855492, 4.542945, 15.484407], [7.855655, 1.955713, 14.582281], [1.133413, 3.249311, 13.630799], [7.855517, 4.542931, 12.73461], [7.854975, 1.955251, 11.832407], [1.133474, 3.249276, 10.883752], [5.614908, 0.661918, 9.978821], [7.855329, 1.955323, 9.086485], [1.133594, 3.249206, 8.132756], [5.61504, 0.661842, 7.227778], [7.850554, 1.952608, 6.479113], [1.133644, 5.836721, 17.492401], [3.374696, 7.129934, 18.733465], [5.615507, 8.423566, 19.476039], [1.134118, 5.83614, 20.393053], [3.374736, 7.129911, 21.340022], [5.615841, 8.423729, 22.250198], [7.85619, 4.542543, 0.469027], [10.096842, 5.837049, 1.380212], [12.33658, 7.130417, 2.326057], [7.856325, 4.542464, 3.241102], [10.096844, 5.834146, 3.989475], [12.342999, 7.126711, 5.224428], [3.374319, 7.130152, 16.242563], [10.096191, 8.423906, 15.48339], [10.096183, 5.83642, 14.582281], [3.374446, 7.130079, 13.630146], [10.096195, 8.423904, 12.734702], [10.096243, 5.83724, 11.832407], [3.373612, 7.13056, 10.882305], [7.855536, 4.54292, 9.981055], [10.096358, 5.836898, 9.086485], [3.374505, 7.130044, 8.132129], [7.856503, 4.542361, 7.231591], [10.096321, 5.842391, 6.479113]]}}, {"cell": "Σ3(111) tilt boundary with one Mo", "site": "in place of one W, 0.0 Å from site 3, 14 neighbours at 2.87–3.28 Å and the next at 4.48", "energy_from_the_grain_eV": -0.081, "k_mesh": [5, 5, 2], "energy_eV": -992688.4112433282, "stress_GPa": [[3.1948, 0.0042, 0.0002], [0.0042, 3.1996, -0.0001], [0.0002, -0.0001, 0.6234]], "total_site_moment_bohr_magnetons": 0.0, "start_made_by": "relaxation in the learned potential PET-OMat", "start_angstrom": {"symbols": ["W", "W", "W", "W", "W", "W", "W", "W", "W", "W", "W", "W", "W", "W", "W", "W", "W", "W", "W", "W", "W", "W", "W", "W", "W", "W", "W", "W", "W", "W", "W", "W", "W", "W", "W", "W", "W", "W", "W", "W", "W", "W", "W", "W", "W", "W", "W", "W", "W", "W", "W", "W", "W", "W", "W", "W", "W", "W", "W", "Mo", "W", "W", "W", "W", "W", "W", "W", "W", "W", "W", "W", "W", "W", "W", "W", "W", "W", "W", "W", "W", "W", "W", "W", "W", "W", "W", "W", "W", "W", "W", "W", "W", "W", "W", "W", "W"], "cell": [[8.96272, 0.0, 0.0], [4.48136, 7.761943, 0.0], [-2.24068, 1.293657, 22.683283]], "positions": [[3.374857, 1.955212, 17.49254], [5.615955, 3.248721, 18.734094], [7.856349, 4.54245, 19.476366], [3.375327, 1.954942, 20.393705], [5.615678, 3.248785, 21.340139], [7.856567, 4.542324, 22.249889], [1.134538, 0.661726, 0.468286], [3.375337, 1.954936, 1.378022], [5.616003, 3.249243, 2.324931], [1.134356, 0.661095, 3.24276], [3.378887, 1.952886, 3.982802], [5.615733, 3.247514, 5.224357], [5.614023, 3.249794, 16.242751], [3.37342, 4.54336, 15.484487], [3.373735, 1.95586, 14.582604], [5.614492, 3.249499, 13.630817], [3.374043, 4.543027, 12.734548], [3.374107, 1.955646, 11.833383], [5.614808, 3.249434, 10.883527], [1.133471, 0.662388, 9.981884], [3.37413, 1.955631, 9.085806], [5.614538, 3.249927, 8.135905], [1.132828, 0.661978, 7.231807], [3.377099, 1.953918, 6.476703], [5.615534, 5.836186, 17.492603], [7.856554, 7.129553, 18.734094], [10.097038, 8.423416, 19.475814], [5.615911, 5.835968, 20.393854], [7.856361, 7.12976, 21.340139], [10.097379, 8.42322, 22.249267], [3.37489, 4.542128, 0.468286], [5.615719, 5.836079, 1.377584], [7.856127, 7.129251, 2.324931], [3.375346, 4.542602, 3.24276], [5.615957, 5.835942, 3.984595], [7.857489, 7.13035, 5.224357], [7.85466, 7.13069, 16.242751], [5.614097, 8.424326, 15.484487], [5.614531, 5.836765, 14.582664], [7.85515, 7.130432, 13.630817], [5.614698, 8.423954, 12.734548], [5.614891, 5.836557, 11.833248], [7.855364, 7.13019, 10.883527], [3.373783, 4.542722, 9.981884], [5.614668, 5.836686, 9.086317], [7.854803, 7.130178, 8.135905], [3.373815, 4.543483, 7.231807], [5.614078, 5.837027, 6.475127], [-1.106466, 1.955256, 17.492643], [1.134493, 3.248687, 18.734034], [3.37499, 4.542452, 19.475707], [-1.105983, 1.954867, 20.393935], [1.134299, 3.248799, 21.340178], [3.375234, 4.542488, 22.249217], [5.615904, 0.661343, 0.467652], [7.85623, 1.954997, 1.377931], [10.097315, 3.248628, 2.327047], [5.615626, 0.661504, 3.242555], [7.853307, 1.95294, 3.982825], [10.097553, 3.248491, 5.223307], [1.132704, 3.24972, 16.242641], [7.85481, 4.543339, 15.484495], [7.855173, 1.955789, 14.582658], [1.133124, 3.249478, 13.630365], [7.855449, 4.54297, 12.734552], [7.855593, 1.955594, 11.833383], [1.133421, 3.249306, 10.882756], [5.614789, 0.661987, 9.982461], [7.855109, 1.955569, 9.085829], [1.133165, 3.249455, 8.133528], [5.614177, 0.662339, 7.23219], [7.851209, 1.953894, 6.476714], [1.134157, 5.83613, 17.492643], [3.375204, 7.129641, 18.73404], [5.615668, 8.423419, 19.475707], [1.134737, 5.835906, 20.393935], [3.37493, 7.129798, 21.340297], [5.615758, 8.423191, 22.249217], [7.856914, 4.542125, 0.468197], [10.09709, 5.836281, 1.377931], [12.338381, 7.129377, 2.324991], [7.855952, 4.542679, 3.242685], [10.097409, 5.839841, 3.982825], [12.336613, 7.130398, 5.224377], [3.373267, 7.130759, 16.242679], [10.095399, 8.424363, 15.484526], [10.095875, 5.8368, 14.582658], [3.373816, 7.130442, 13.630746], [10.09604, 8.423993, 12.734703], [10.096255, 5.836534, 11.833383], [3.37428, 7.130174, 10.88349], [7.855806, 4.542764, 9.981841], [10.096033, 5.836965, 9.085829], [3.374367, 7.130124, 8.135894], [7.854472, 4.543534, 7.231835], [10.095535, 5.841181, 6.476714]]}, "relaxed_by_dft_angstrom": {"symbols": ["W", "W", "W", "W", "W", "W", "W", "W", "W", "W", "W", "W", "W", "W", "W", "W", "W", "W", "W", "W", "W", "W", "W", "W", "W", "W", "W", "W", "W", "W", "W", "W", "W", "W", "W", "W", "W", "W", "W", "W", "W", "W", "W", "W", "W", "W", "W", "W", "W", "W", "W", "W", "W", "W", "W", "W", "W", "W", "W", "Mo", "W", "W", "W", "W", "W", "W", "W", "W", "W", "W", "W", "W", "W", "W", "W", "W", "W", "W", "W", "W", "W", "W", "W", "W", "W", "W", "W", "W", "W", "W", "W", "W", "W", "W", "W", "W"], "cell": [[8.96272, 0.0, 0.0], [4.48136, 7.761943, 0.0], [-2.24068, 1.293657, 22.683283]], "positions": [[3.374857, 1.955212, 17.49254], [5.615955, 3.248721, 18.734094], [7.856349, 4.54245, 19.476366], [3.375327, 1.954941, 20.393705], [5.615679, 3.248785, 21.340139], [7.856567, 4.542324, 22.249889], [1.134538, 0.661726, 0.468286], [3.375337, 1.954936, 1.378022], [5.616003, 3.249243, 2.324931], [1.134356, 0.661095, 3.24276], [3.378887, 1.952886, 3.982802], [5.615733, 3.247514, 5.224357], [5.614023, 3.249794, 16.242751], [3.37342, 4.54336, 15.484487], [3.373735, 1.95586, 14.582604], [5.614492, 3.249499, 13.630817], [3.374043, 4.543026, 12.734548], [3.374107, 1.955646, 11.833383], [5.614808, 3.249434, 10.883527], [1.133471, 0.662388, 9.981884], [3.374131, 1.955632, 9.085806], [5.614538, 3.249926, 8.135905], [1.132828, 0.661979, 7.231807], [3.377099, 1.953918, 6.476703], [5.615534, 5.836186, 17.492603], [7.856554, 7.129553, 18.734094], [10.097038, 8.423417, 19.475814], [5.615911, 5.835968, 20.393854], [7.856361, 7.129761, 21.340139], [10.097379, 8.42322, 22.249267], [3.37489, 4.542128, 0.468286], [5.615719, 5.836079, 1.377584], [7.856127, 7.129251, 2.324931], [3.375346, 4.542602, 3.24276], [5.615957, 5.835942, 3.984595], [7.857489, 7.13035, 5.224357], [7.85466, 7.13069, 16.242751], [5.614097, 8.424326, 15.484487], [5.614531, 5.836765, 14.582664], [7.85515, 7.130432, 13.630817], [5.614697, 8.423954, 12.734548], [5.614891, 5.836557, 11.833248], [7.855364, 7.13019, 10.883527], [3.373783, 4.542722, 9.981884], [5.614668, 5.836686, 9.086317], [7.854802, 7.130178, 8.135905], [3.373816, 4.543483, 7.231807], [5.614078, 5.837026, 6.475127], [-1.106466, 1.955256, 17.492643], [1.134493, 3.248687, 18.734034], [3.374991, 4.542452, 19.475707], [-1.105983, 1.954867, 20.393935], [1.134299, 3.248799, 21.340178], [3.375234, 4.542488, 22.249217], [5.615904, 0.661343, 0.467652], [7.85623, 1.954997, 1.377931], [10.097315, 3.248628, 2.327047], [5.615626, 0.661504, 3.242555], [7.853306, 1.95294, 3.982825], [10.097553, 3.248491, 5.223307], [1.132704, 3.24972, 16.242641], [7.85481, 4.543339, 15.484495], [7.855173, 1.955789, 14.582658], [1.133124, 3.249478, 13.630365], [7.855449, 4.54297, 12.734552], [7.855593, 1.955594, 11.833383], [1.133421, 3.249306, 10.882756], [5.614789, 0.661987, 9.982461], [7.855109, 1.95557, 9.085829], [1.133165, 3.249454, 8.133528], [5.614178, 0.66234, 7.23219], [7.851209, 1.953894, 6.476714], [1.134157, 5.83613, 17.492643], [3.375204, 7.129641, 18.73404], [5.615668, 8.42342, 19.475707], [1.134737, 5.835906, 20.393935], [3.37493, 7.129799, 21.340297], [5.615758, 8.423191, 22.249217], [7.856914, 4.542125, 0.468197], [10.09709, 5.836281, 1.377931], [12.338381, 7.129377, 2.324991], [7.855952, 4.54268, 3.242685], [10.09741, 5.839841, 3.982825], [12.336613, 7.130398, 5.224377], [3.373267, 7.130759, 16.242679], [10.095399, 8.424363, 15.484526], [10.095875, 5.8368, 14.582658], [3.373816, 7.130442, 13.630746], [10.09604, 8.423993, 12.734703], [10.096255, 5.836534, 11.833383], [3.37428, 7.130174, 10.88349], [7.855806, 4.542764, 9.981841], [10.096034, 5.836965, 9.085829], [3.374367, 7.130124, 8.135894], [7.854472, 4.543534, 7.231835], [10.095535, 5.841181, 6.476714]]}}, {"cell": "Σ3(111) tilt boundary with one Mo", "site": "in place of one W, 0.0 Å from site 1, with like sites only 2.49 Å apart, 11 neighbours at 2.48–3.07 Å and the next at 4.14", "energy_from_the_grain_eV": -0.055, "k_mesh": [5, 5, 2], "energy_eV": -992688.3841828211, "stress_GPa": [[3.2841, 0.0041, 0.0002], [0.0041, 3.2888, -0.0001], [0.0002, -0.0001, 0.8107]], "total_site_moment_bohr_magnetons": 0.0, "start_made_by": "relaxation in the learned potential PET-OMat", "start_angstrom": {"symbols": ["W", "W", "W", "W", "W", "W", "W", "W", "W", "W", "W", "W", "W", "W", "W", "W", "W", "W", "W", "W", "W", "W", "W", "W", "W", "W", "W", "W", "W", "W", "W", "W", "W", "W", "W", "W", "W", "W", "W", "W", "W", "W", "W", "W", "W", "W", "W", "Mo", "W", "W", "W", "W", "W", "W", "W", "W", "W", "W", "W", "W", "W", "W", "W", "W", "W", "W", "W", "W", "W", "W", "W", "W", "W", "W", "W", "W", "W", "W", "W", "W", "W", "W", "W", "W", "W", "W", "W", "W", "W", "W", "W", "W", "W", "W", "W", "W"], "cell": [[8.96272, 0.0, 0.0], [4.48136, 7.761943, 0.0], [-2.24068, 1.293657, 22.683283]], "positions": [[3.374952, 1.955157, 17.49262], [5.616395, 3.248417, 18.734331], [7.85677, 4.542207, 19.476672], [3.375749, 1.954698, 20.394905], [5.616166, 3.248452, 21.340938], [7.856986, 4.542081, 22.250629], [1.135027, 0.660486, 0.470225], [3.375384, 1.954909, 1.378437], [5.616409, 3.250013, 2.327854], [1.13477, 0.659667, 3.245504], [3.375999, 1.954553, 3.984513], [5.615758, 3.244502, 5.220783], [5.613717, 3.249999, 16.24239], [3.373086, 4.543647, 15.483737], [3.373379, 1.956065, 14.581592], [5.614091, 3.249795, 13.629699], [3.373704, 4.543341, 12.732799], [3.373546, 1.95597, 11.831911], [5.614325, 3.249627, 10.881653], [1.13298, 0.661338, 9.978692], [3.373329, 1.956093, 9.084267], [5.614211, 3.250858, 8.133225], [1.132481, 0.659534, 7.22822], [3.373341, 1.956088, 6.474911], [5.615527, 5.83619, 17.492816], [7.857037, 7.129323, 18.734331], [10.09758, 8.423103, 19.477063], [5.616273, 5.835759, 20.395485], [7.856893, 7.129505, 21.340938], [10.098203, 8.422744, 22.251191], [3.376208, 4.542325, 0.470225], [5.616192, 5.835806, 1.38737], [7.855662, 7.128515, 2.327854], [3.376789, 4.542957, 3.245504], [5.616536, 5.835607, 4.006181], [7.86011, 7.131834, 5.220783], [7.854329, 7.130853, 16.24239], [5.613682, 8.424472, 15.483737], [5.614034, 5.837052, 14.581315], [7.854693, 7.130631, 13.629699], [5.614256, 8.424091, 12.732799], [5.614349, 5.836869, 11.830621], [7.854955, 7.130512, 10.881653], [3.374447, 4.543671, 9.978692], [5.614184, 5.836965, 9.081349], [7.853833, 7.129995, 8.133225], [3.375758, 4.545005, 7.22822], [5.613598, 5.837303, 6.48196], [-1.106422, 1.95507, 17.492781], [1.134963, 3.248415, 18.734199], [3.375439, 4.54234, 19.47688], [-1.105577, 1.954506, 20.395496], [1.134726, 3.248553, 21.340984], [3.375747, 4.542532, 22.251091], [5.616474, 0.661014, 0.469186], [7.857089, 1.95497, 1.378523], [10.097786, 3.248355, 2.326208], [5.616127, 0.661215, 3.240014], [7.856956, 1.954508, 3.984618], [10.0971, 3.248752, 5.221245], [1.132414, 3.249887, 16.24233], [7.854395, 4.543579, 15.483705], [7.854781, 1.95603, 14.581623], [1.13274, 3.2497, 13.629508], [7.854861, 4.54331, 12.732761], [7.855275, 1.955887, 11.831898], [1.132983, 3.249559, 10.880983], [5.614287, 0.662276, 9.981385], [7.855259, 1.956087, 9.08434], [1.132792, 3.24967, 8.131894], [5.613808, 0.662552, 7.233286], [7.854238, 1.955979, 6.474963], [1.13434, 5.836185, 17.492781], [3.375714, 7.129347, 18.735184], [5.61599, 8.423086, 19.47688], [1.135253, 5.835735, 20.395496], [3.375455, 7.129495, 21.343269], [5.615977, 8.422724, 22.251091], [7.856423, 4.542407, 0.470233], [10.097543, 5.83555, 1.378523], [12.339921, 7.128488, 2.327956], [7.855517, 4.54293, 3.245546], [10.097876, 5.835896, 3.984618], [12.334289, 7.131739, 5.220868], [3.373159, 7.130821, 16.242846], [10.095176, 8.424492, 15.483856], [10.09547, 5.837018, 14.581623], [3.3735, 7.130624, 13.629891], [10.095633, 8.424228, 12.733537], [10.095842, 5.836662, 11.831898], [3.373742, 7.130485, 10.881653], [7.854197, 4.543693, 9.97868], [10.09566, 5.836576, 9.08434], [3.3744, 7.130104, 8.13333], [7.852045, 4.544935, 7.22834], [10.095244, 5.837515, 6.474963]]}, "relaxed_by_dft_angstrom": {"symbols": ["W", "W", "W", "W", "W", "W", "W", "W", "W", "W", "W", "W", "W", "W", "W", "W", "W", "W", "W", "W", "W", "W", "W", "W", "W", "W", "W", "W", "W", "W", "W", "W", "W", "W", "W", "W", "W", "W", "W", "W", "W", "W", "W", "W", "W", "W", "W", "Mo", "W", "W", "W", "W", "W", "W", "W", "W", "W", "W", "W", "W", "W", "W", "W", "W", "W", "W", "W", "W", "W", "W", "W", "W", "W", "W", "W", "W", "W", "W", "W", "W", "W", "W", "W", "W", "W", "W", "W", "W", "W", "W", "W", "W", "W", "W", "W", "W"], "cell": [[8.96272, 0.0, 0.0], [4.48136, 7.761943, 0.0], [-2.24068, 1.293657, 22.683283]], "positions": [[3.374496, 1.95542, 17.492975], [5.616337, 3.248556, 18.734217], [7.856881, 4.542143, 19.477093], [3.375605, 1.95478, 20.393947], [5.616051, 3.248419, 21.341163], [7.856943, 4.542107, 22.251705], [1.134893, 0.660594, 0.47086], [3.37494, 1.955164, 1.379448], [5.616265, 3.24991, 2.327445], [1.134799, 0.658312, 3.2485], [3.376372, 1.954338, 3.985219], [5.615166, 3.240363, 5.217264], [5.614224, 3.249701, 16.242555], [3.373583, 4.543279, 15.48458], [3.373401, 1.956053, 14.581005], [5.61417, 3.24986, 13.630064], [3.373435, 4.543259, 12.73297], [3.373327, 1.956095, 11.831997], [5.614167, 3.249914, 10.881136], [1.132886, 0.661463, 9.978712], [3.373036, 1.956264, 9.083767], [5.614266, 3.24906, 8.133447], [1.133051, 0.660225, 7.225094], [3.374074, 1.955664, 6.474623], [5.615051, 5.836465, 17.492541], [7.856889, 7.129305, 18.734217], [10.097822, 8.422964, 19.477334], [5.616258, 5.835767, 20.394938], [7.856864, 7.129621, 21.341163], [10.098233, 8.422727, 22.251681], [3.376047, 4.542387, 0.47086], [5.61626, 5.835767, 1.388863], [7.85568, 7.12869, 2.327445], [3.377977, 4.54361, 3.2485], [5.616206, 5.835798, 4.00818], [7.863398, 7.134416, 5.217264], [7.85484, 7.130562, 16.242555], [5.614248, 8.424225, 15.48458], [5.614164, 5.836977, 14.580349], [7.854676, 7.130529, 13.630064], [5.614192, 8.424363, 12.73297], [5.614196, 5.836958, 11.830106], [7.854627, 7.130505, 10.881136], [3.374292, 4.543691, 9.978712], [5.614352, 5.836868, 9.078918], [7.855416, 7.130847, 8.133447], [3.375446, 4.544167, 7.225094], [5.614337, 5.836876, 6.483782], [-1.107091, 1.955432, 17.492717], [1.13465, 3.248596, 18.73441], [3.375516, 4.542457, 19.477223], [-1.105693, 1.954711, 20.394907], [1.134967, 3.248413, 21.341319], [3.375586, 4.542823, 22.251704], [5.616296, 0.661117, 0.469581], [7.857572, 1.955168, 1.37946], [10.09761, 3.248458, 2.326744], [5.616152, 0.6612, 3.239168], [7.856066, 1.954372, 3.985217], [10.096512, 3.249092, 5.223243], [1.132948, 3.249579, 16.242922], [7.85497, 4.543247, 15.484415], [7.854965, 1.956036, 14.580898], [1.132813, 3.249657, 13.630201], [7.854946, 4.54326, 12.732948], [7.855103, 1.95608, 11.831983], [1.132798, 3.249665, 10.88173], [5.614239, 0.662304, 9.981591], [7.855674, 1.956263, 9.083785], [1.132906, 3.249603, 8.132229], [5.614424, 0.662198, 7.231434], [7.854593, 1.95565, 6.474613], [1.133693, 5.836584, 17.492717], [3.375442, 7.129503, 18.735015], [5.615927, 8.422962, 19.477223], [1.135016, 5.835733, 20.394907], [3.375519, 7.129459, 21.342791], [5.615645, 8.422718, 22.251704], [7.856504, 4.542361, 0.470842], [10.097613, 5.835032, 1.37946], [12.339532, 7.128712, 2.327497], [7.854335, 4.543613, 3.248524], [10.097549, 5.836735, 3.985217], [12.329663, 7.13441, 5.217305], [3.373689, 7.130515, 16.243091], [10.095666, 8.424209, 15.484401], [10.095558, 5.836856, 14.580898], [3.373665, 7.130529, 13.63021], [10.095554, 8.424274, 12.733679], [10.095588, 5.836714, 11.831983], [3.373685, 7.130517, 10.881214], [7.854195, 4.543694, 9.978665], [10.095716, 5.836129, 9.083785], [3.373127, 7.13084, 8.133485], [7.853342, 4.544187, 7.225061], [10.095706, 5.837371, 6.474613]]}}, {"cell": "clean Σ5(310) tilt boundary", "k_mesh": [4, 3, 2], "energy_eV": -1122879.6833611936, "stress_GPa": [[5.3505, -0.0, -0.0], [-0.0, 3.3657, -0.0], [-0.0, -0.0, 0.2856]], "total_site_moment_bohr_magnetons": 0.0, "start_made_by": "relaxation in the learned potential PET-OMat", "start_angstrom": {"symbols": ["W", "W", "W", "W", "W", "W", "W", "W", "W", "W", "W", "W", "W", "W", "W", "W", "W", "W", "W", "W", "W", "W", "W", "W", "W", "W", "W", "W", "W", "W", "W", "W", "W", "W", "W", "W", "W", "W", "W", "W", "W", "W", "W", "W", "W", "W", "W", "W", "W", "W", "W", "W", "W", "W", "W", "W", "W", "W", "W", "W", "W", "W", "W", "W", "W", "W", "W", "W", "W", "W", "W", "W", "W", "W", "W", "W", "W", "W", "W", "W", "W", "W", "W", "W", "W", "W", "W", "W", "W", "W", "W", "W", "W", "W", "W", "W", "W", "W", "W", "W", "W", "W", "W", "W", "W", "W", "W", "W"], "cell": [[9.5064, 0.0, 0.0], [0.0, 10.020625, -0.0], [0.0, 0.0, 18.675206]], "positions": [[2.373036, 4.049415, 14.532093], [3.667235, 2.016267, 15.774028], [3.725442, 5.015273, 16.673245], [2.123932, 3.023642, 17.701114], [0.545757, 0.999343, 0.038928], [3.714557, 4.023416, 1.012449], [2.123932, 1.999118, 2.02547], [2.141042, 5.017799, 3.053339], [3.667235, 3.006492, 3.952556], [1.078836, 2.016267, 13.290159], [2.605029, 0.00496, 12.390942], [2.622139, 3.023642, 11.363073], [1.031514, 0.999343, 10.350052], [8.953514, 9.033728, 9.376531], [2.622139, 1.999118, 8.363511], [1.020629, 0.007487, 7.335642], [1.078836, 3.006492, 6.436425], [2.373036, 0.973344, 5.19449], [3.957436, 9.059728, 14.532093], [5.251635, 7.02658, 15.774028], [5.309842, 0.00496, 16.673245], [3.708332, 8.033954, 17.701114], [2.130157, 6.009656, 0.038928], [5.298957, 9.033728, 1.012449], [3.708332, 7.00943, 2.02547], [3.725442, 0.007487, 3.053339], [5.251635, 8.016805, 3.952556], [2.663236, 7.02658, 13.290159], [4.189429, 5.015273, 12.390942], [4.206539, 8.033954, 11.363073], [2.615914, 6.009656, 10.350052], [1.031514, 4.023416, 9.376531], [4.206539, 7.00943, 8.363511], [2.605029, 5.017799, 7.335642], [2.663236, 8.016805, 6.436425], [3.957436, 5.983657, 5.19449], [5.541836, 4.049415, 14.532093], [6.836035, 2.016267, 15.774028], [6.894242, 5.015273, 16.673245], [5.292732, 3.023642, 17.701114], [3.714557, 0.999343, 0.038928], [6.883357, 4.023416, 1.012449], [5.292732, 1.999118, 2.02547], [5.309842, 5.017799, 3.053339], [6.836035, 3.006492, 3.952556], [4.247636, 2.016267, 13.290159], [5.773829, 0.00496, 12.390942], [5.790939, 3.023642, 11.363073], [4.200314, 0.999343, 10.350052], [2.615914, 9.033728, 9.376531], [5.790939, 1.999118, 8.363511], [4.189429, 0.007487, 7.335642], [4.247636, 3.006492, 6.436425], [5.541836, 0.973344, 5.19449], [7.126236, 9.059728, 14.532093], [8.420435, 7.02658, 15.774028], [8.478642, 0.00496, 16.673245], [6.877132, 8.033954, 17.701114], [5.298957, 6.009656, 0.038928], [8.467757, 9.033728, 1.012449], [6.877132, 7.00943, 2.02547], [6.894242, 0.007487, 3.053339], [8.420435, 8.016805, 3.952556], [5.832036, 7.02658, 13.290159], [7.358229, 5.015273, 12.390942], [7.375339, 8.033954, 11.363073], [5.784714, 6.009656, 10.350052], [4.200314, 4.023416, 9.376531], [7.375339, 7.00943, 8.363511], [5.773829, 5.017799, 7.335642], [5.832036, 8.016805, 6.436425], [7.126236, 5.983657, 5.19449], [8.710636, 4.049415, 14.532093], [0.498435, 2.016267, 15.774028], [0.556642, 5.015273, 16.673245], [8.461532, 3.023642, 17.701114], [6.883357, 0.999343, 0.038928], [0.545757, 4.023416, 1.012449], [8.461532, 1.999118, 2.02547], [8.478642, 5.017799, 3.053339], [0.498435, 3.006492, 3.952556], [7.416436, 2.016267, 13.290159], [8.942629, 0.00496, 12.390942], [8.959739, 3.023642, 11.363073], [7.369114, 0.999343, 10.350052], [5.784714, 9.033728, 9.376531], [8.959739, 1.999118, 8.363511], [7.358229, 0.007487, 7.335642], [7.416436, 3.006492, 6.436425], [8.710636, 0.973344, 5.19449], [0.788636, 9.059728, 14.532093], [2.082835, 7.02658, 15.774028], [2.141042, 0.00496, 16.673245], [0.539532, 8.033954, 17.701114], [8.467757, 6.009656, 0.038928], [2.130157, 9.033728, 1.012449], [0.539532, 7.00943, 2.02547], [0.556642, 0.007487, 3.053339], [2.082835, 8.016805, 3.952556], [9.000836, 7.02658, 13.290159], [1.020629, 5.015273, 12.390942], [1.037739, 8.033954, 11.363073], [8.953514, 6.009656, 10.350052], [7.369114, 4.023416, 9.376531], [1.037739, 7.00943, 8.363511], [8.942629, 5.017799, 7.335642], [9.000836, 8.016805, 6.436425], [0.788636, 5.983657, 5.19449]]}, "relaxed_by_dft_angstrom": {"symbols": ["W", "W", "W", "W", "W", "W", "W", "W", "W", "W", "W", "W", "W", "W", "W", "W", "W", "W", "W", "W", "W", "W", "W", "W", "W", "W", "W", "W", "W", "W", "W", "W", "W", "W", "W", "W", "W", "W", "W", "W", "W", "W", "W", "W", "W", "W", "W", "W", "W", "W", "W", "W", "W", "W", "W", "W", "W", "W", "W", "W", "W", "W", "W", "W", "W", "W", "W", "W", "W", "W", "W", "W", "W", "W", "W", "W", "W", "W", "W", "W", "W", "W", "W", "W", "W", "W", "W", "W", "W", "W", "W", "W", "W", "W", "W", "W", "W", "W", "W", "W", "W", "W", "W", "W", "W", "W", "W", "W"], "cell": [[9.5064, 0.0, 0.0], [0.0, 10.020625, 0.0], [0.0, 0.0, 18.675206]], "positions": [[2.373036, 4.037517, 14.532093], [3.594431, 2.003115, 15.765223], [3.662428, 5.007804, 16.67887], [2.076861, 3.022158, 17.704202], [0.490946, 1.002311, 0.036377], [3.659746, 4.020448, 1.015001], [2.076861, 2.000601, 2.022382], [2.078028, 5.025268, 3.047714], [3.594431, 3.019645, 3.961361], [1.15164, 2.003115, 13.298964], [2.668043, -0.002508, 12.385317], [2.66921, 3.022158, 11.359985], [1.086325, 1.002311, 10.352604], [9.008325, 9.030761, 9.37398], [2.66921, 2.000601, 8.366599], [1.083643, 0.014955, 7.341267], [1.15164, 3.019645, 6.42762], [2.373036, 0.985242, 5.19449], [3.957436, 9.047829, 14.532093], [5.178831, 7.013427, 15.765223], [5.246828, -0.002508, 16.67887], [3.661261, 8.032471, 17.704202], [2.075346, 6.012623, 0.036377], [5.244146, 9.030761, 1.015001], [3.661261, 7.010914, 2.022382], [3.662428, 0.014955, 3.047714], [5.178831, 8.029957, 3.961361], [2.73604, 7.013427, 13.298964], [4.252443, 5.007804, 12.385317], [4.25361, 8.032471, 11.359985], [2.670725, 6.012623, 10.352604], [1.086325, 4.020448, 9.37398], [4.25361, 7.010914, 8.366599], [2.668043, 5.025268, 7.341267], [2.73604, 8.029957, 6.42762], [3.957436, 5.995555, 5.19449], [5.541836, 4.037517, 14.532093], [6.763231, 2.003115, 15.765223], [6.831228, 5.007804, 16.67887], [5.245661, 3.022158, 17.704202], [3.659746, 1.002311, 0.036377], [6.828546, 4.020448, 1.015001], [5.245661, 2.000601, 2.022382], [5.246828, 5.025268, 3.047714], [6.763231, 3.019645, 3.961361], [4.32044, 2.003115, 13.298964], [5.836843, -0.002508, 12.385317], [5.83801, 3.022158, 11.359985], [4.255125, 1.002311, 10.352604], [2.670725, 9.030761, 9.37398], [5.83801, 2.000601, 8.366599], [4.252443, 0.014955, 7.341267], [4.32044, 3.019645, 6.42762], [5.541836, 0.985242, 5.19449], [7.126236, 9.047829, 14.532093], [8.347631, 7.013427, 15.765223], [8.415628, -0.002508, 16.67887], [6.830061, 8.032471, 17.704202], [5.244146, 6.012623, 0.036377], [8.412946, 9.030761, 1.015001], [6.830061, 7.010914, 2.022382], [6.831228, 0.014955, 3.047714], [8.347631, 8.029957, 3.961361], [5.90484, 7.013427, 13.298964], [7.421243, 5.007804, 12.385317], [7.42241, 8.032471, 11.359985], [5.839525, 6.012623, 10.352604], [4.255125, 4.020448, 9.37398], [7.42241, 7.010914, 8.366599], [5.836843, 5.025268, 7.341267], [5.90484, 8.029957, 6.42762], [7.126236, 5.995555, 5.19449], [8.710636, 4.037517, 14.532093], [0.425631, 2.003115, 15.765223], [0.493628, 5.007804, 16.67887], [8.414461, 3.022158, 17.704202], [6.828546, 1.002311, 0.036377], [0.490946, 4.020448, 1.015001], [8.414461, 2.000601, 2.022382], [8.415628, 5.025268, 3.047714], [0.425631, 3.019645, 3.961361], [7.48924, 2.003115, 13.298964], [9.005643, -0.002508, 12.385317], [9.00681, 3.022158, 11.359985], [7.423925, 1.002311, 10.352604], [5.839525, 9.030761, 9.37398], [9.00681, 2.000601, 8.366599], [7.421243, 0.014955, 7.341267], [7.48924, 3.019645, 6.42762], [8.710636, 0.985242, 5.19449], [0.788636, 9.047829, 14.532093], [2.010031, 7.013427, 15.765223], [2.078028, -0.002508, 16.67887], [0.492461, 8.032471, 17.704202], [8.412946, 6.012623, 0.036377], [2.075346, 9.030761, 1.015001], [0.492461, 7.010914, 2.022382], [0.493628, 0.014955, 3.047714], [2.010031, 8.029957, 3.961361], [9.07364, 7.013427, 13.298964], [1.083643, 5.007804, 12.385317], [1.08481, 8.032471, 11.359985], [9.008325, 6.012623, 10.352604], [7.423925, 4.020448, 9.37398], [1.08481, 7.010914, 8.366599], [9.005643, 5.025268, 7.341267], [9.07364, 8.029957, 6.42762], [0.788636, 5.995555, 5.19449]]}}, {"cell": "Σ5(310) tilt boundary with one Mo", "site": "in place of one W, 0.0 Å from site 1, with like sites only 2.57 Å apart, 13 neighbours at 2.56–3.46 Å and the next at 4.03", "energy_from_the_grain_eV": -0.109, "k_mesh": [4, 3, 2], "energy_eV": -1117450.092701144, "stress_GPa": [[5.4007, 0.0054, -0.0218], [0.0054, 3.3853, 0.0144], [-0.0218, 0.0144, 0.4078]], "total_site_moment_bohr_magnetons": 0.0, "start_made_by": "relaxation in the learned potential PET-OMat", "start_angstrom": {"symbols": ["W", "W", "W", "W", "W", "W", "W", "W", "W", "W", "W", "W", "W", "W", "W", "W", "W", "W", "W", "W", "W", "W", "W", "W", "W", "W", "W", "W", "W", "W", "W", "W", "W", "W", "W", "W", "W", "W", "W", "W", "W", "W", "W", "W", "W", "W", "W", "W", "W", "W", "W", "W", "W", "W", "W", "W", "W", "W", "W", "W", "W", "W", "W", "W", "W", "W", "W", "W", "W", "W", "W", "W", "W", "W", "W", "W", "W", "W", "W", "W", "W", "W", "W", "W", "W", "W", "W", "W", "W", "W", "W", "Mo", "W", "W", "W", "W", "W", "W", "W", "W", "W", "W", "W", "W", "W", "W", "W", "W"], "cell": [[9.5064, 0.0, 0.0], [0.0, 10.020625, 0.0], [0.0, 0.0, 18.675206]], "positions": [[2.374163, 4.029212, 14.539777], [3.5987, 2.004823, 15.771039], [3.663857, 5.010736, 16.680092], [2.079487, 3.026441, 17.708708], [0.493125, 1.005076, 0.040881], [3.661422, 4.023268, 1.018972], [2.078318, 2.00366, 2.027522], [2.079043, 5.028868, 3.053152], [3.595306, 3.022942, 3.966012], [1.150118, 2.002894, 13.30324], [2.667586, -0.000671, 12.391162], [2.669946, 3.024143, 11.366106], [1.087052, 1.002835, 10.358647], [9.009581, 9.031421, 9.380904], [2.669738, 2.002032, 8.372437], [1.084373, 0.015948, 7.347691], [1.152395, 3.021746, 6.433316], [2.375465, 0.987807, 5.200674], [3.96301, 9.060399, 14.536368], [5.180626, 7.019808, 15.769936], [5.249106, -0.000247, 16.685562], [3.659286, 8.03206, 17.70311], [2.077382, 6.01504, 0.039199], [5.245079, 9.033117, 1.019724], [3.662539, 7.013969, 2.026339], [3.66301, 0.01828, 3.052314], [5.179374, 8.033238, 3.966201], [2.73507, 7.015637, 13.323118], [4.251549, 5.011556, 12.394263], [4.251905, 8.032697, 11.371024], [2.671137, 6.014434, 10.363236], [1.087106, 4.021811, 9.380983], [4.253842, 7.012449, 8.373885], [2.668832, 5.02679, 7.348883], [2.736393, 8.031552, 6.433684], [3.95986, 5.998347, 5.200708], [5.542956, 4.040081, 14.539187], [6.766231, 2.007099, 15.770757], [6.833293, 5.011373, 16.68345], [5.247729, 3.026149, 17.709428], [3.661394, 1.004272, 0.04084], [6.830354, 4.023893, 1.019234], [5.247065, 2.003788, 2.027883], [5.247659, 5.029088, 3.052798], [6.76413, 3.023094, 3.965875], [4.320363, 2.004381, 13.304239], [5.836961, 0.000207, 12.390446], [5.838427, 3.024434, 11.366315], [4.255509, 1.003073, 10.358992], [2.671571, 9.031306, 9.380998], [5.838563, 2.002146, 8.372677], [4.253122, 0.015859, 7.347695], [4.321035, 3.021701, 6.433619], [5.54428, 0.988171, 5.200699], [7.127456, 9.05387, 14.538496], [8.346374, 7.020071, 15.770847], [8.41868, 9.5e-05, 16.684316], [6.831081, 8.035614, 17.710389], [5.244858, 6.015622, 0.039763], [8.415168, 9.03321, 1.019288], [6.831279, 7.013738, 2.026941], [6.831892, 0.018282, 3.052316], [8.348429, 8.033514, 3.966013], [5.905718, 7.015598, 13.30551], [7.421865, 5.010228, 12.392019], [7.423063, 8.034442, 11.365712], [5.8397, 6.014151, 10.360137], [4.255758, 4.021896, 9.38108], [7.422946, 7.012285, 8.373154], [5.837592, 5.026788, 7.34808], [5.905132, 8.031671, 6.433747], [7.128688, 5.998648, 5.200601], [8.712071, 4.04192, 14.540139], [0.42801, 2.007, 15.769847], [0.499076, 5.014534, 16.68009], [8.418031, 3.026617, 17.709216], [6.830537, 1.005213, 0.041358], [0.492898, 4.023567, 1.018703], [8.415801, 2.003804, 2.027669], [8.416735, 5.02911, 3.052731], [0.426621, 3.023085, 3.965938], [7.489329, 2.004979, 13.304556], [9.006079, -0.001066, 12.392128], [9.00773, 3.024156, 11.365954], [7.424616, 1.003324, 10.358515], [5.839709, 9.031423, 9.380995], [9.007516, 2.002038, 8.372525], [7.421838, 0.015934, 7.347491], [7.489814, 3.021753, 6.433417], [8.713129, 0.988224, 5.200699], [0.791864, 9.051606, 14.538428], [2.005585, 7.018905, 15.766374], [2.07959, -0.000134, 16.683905], [0.496111, 8.034067, 17.705347], [8.415684, 6.015848, 0.039916], [2.077145, 9.032517, 1.017995], [0.494114, 7.014099, 2.026655], [0.494738, 0.018365, 3.052306], [2.010987, 8.033142, 3.965903], [9.074112, 7.016634, 13.305703], [1.084739, 5.01041, 12.395516], [1.087454, 8.032514, 11.369154], [9.009383, 6.013817, 10.360122], [7.424583, 4.021893, 9.380551], [1.085497, 7.0121, 8.373572], [9.006513, 5.026688, 7.347877], [9.074106, 8.031775, 6.433736], [0.791048, 5.99864, 5.200567]]}, "relaxed_by_dft_angstrom": {"symbols": ["W", "W", "W", "W", "W", "W", "W", "W", "W", "W", "W", "W", "W", "W", "W", "W", "W", "W", "W", "W", "W", "W", "W", "W", "W", "W", "W", "W", "W", "W", "W", "W", "W", "W", "W", "W", "W", "W", "W", "W", "W", "W", "W", "W", "W", "W", "W", "W", "W", "W", "W", "W", "W", "W", "W", "W", "W", "W", "W", "W", "W", "W", "W", "W", "W", "W", "W", "W", "W", "W", "W", "W", "W", "W", "W", "W", "W", "W", "W", "W", "W", "W", "W", "W", "W", "W", "W", "W", "W", "W", "W", "Mo", "W", "W", "W", "W", "W", "W", "W", "W", "W", "W", "W", "W", "W", "W", "W", "W"], "cell": [[9.5064, 0.0, 0.0], [0.0, 10.020625, 0.0], [0.0, 0.0, 18.675206]], "positions": [[2.373939, 4.030821, 14.53861], [3.594419, 2.001906, 15.771049], [3.662324, 5.009059, 16.682136], [2.075073, 3.025151, 17.70819], [0.489547, 1.00466, 0.041386], [3.657961, 4.022768, 1.01971], [2.074904, 2.002544, 2.027936], [2.077049, 5.027667, 3.052736], [3.592573, 3.021581, 3.967307], [1.154578, 2.003576, 13.304105], [2.671237, 4.3e-05, 12.390521], [2.673259, 3.025438, 11.366594], [1.090513, 1.005095, 10.358597], [9.012404, 9.033569, 9.379991], [2.673718, 2.003353, 8.372238], [1.087334, 0.017725, 7.347267], [1.156751, 3.022265, 6.432917], [2.374258, 0.98675, 5.200381], [3.965763, 9.059431, 14.532705], [5.178071, 7.017187, 15.769854], [5.245507, -0.001668, 16.68698], [3.656791, 8.032542, 17.704269], [2.073796, 6.014145, 0.040239], [5.241825, 9.032345, 1.020397], [3.659069, 7.01282, 2.026579], [3.660462, 0.016952, 3.052304], [5.175541, 8.031763, 3.96816], [2.736446, 7.01893, 13.316534], [4.253948, 5.012067, 12.395462], [4.256227, 8.034606, 11.370435], [2.67427, 6.015601, 10.3625], [1.090494, 4.023491, 9.380976], [4.257898, 7.013867, 8.373971], [2.671609, 5.028461, 7.34884], [2.740517, 8.031932, 6.433259], [3.958362, 5.996536, 5.200539], [5.542519, 4.039384, 14.538959], [6.761451, 2.004271, 15.770601], [6.831213, 5.010533, 16.683726], [5.243522, 3.024918, 17.708731], [3.657624, 1.004176, 0.041629], [6.827079, 4.023169, 1.019779], [5.243964, 2.002703, 2.028025], [5.245662, 5.027757, 3.052844], [6.761423, 3.021472, 3.966834], [4.324273, 2.006588, 13.304446], [5.840479, 0.000904, 12.389829], [5.84237, 3.025924, 11.366513], [4.259413, 1.005325, 10.358473], [2.674885, 9.033352, 9.38056], [5.842563, 2.003552, 8.372224], [4.25606, 0.017629, 7.3473], [4.325037, 3.022261, 6.433255], [5.543207, 0.987123, 5.200196], [7.128359, 9.053549, 14.537143], [8.342353, 7.017836, 15.771772], [8.415713, -0.001847, 16.685399], [6.826851, 8.034525, 17.709698], [5.241407, 6.014744, 0.040247], [8.411713, 9.032782, 1.019859], [6.828007, 7.012916, 2.027498], [6.829253, 0.017187, 3.052433], [8.344496, 8.032329, 3.968194], [5.910359, 7.015779, 13.305839], [7.424655, 5.010315, 12.391996], [7.426207, 8.035755, 11.365582], [5.842701, 6.015794, 10.360407], [4.25906, 4.023777, 9.381333], [7.426724, 7.013574, 8.372909], [5.840308, 5.028421, 7.348109], [5.909246, 8.031893, 6.432976], [7.127136, 5.996407, 5.200122], [8.711475, 4.041181, 14.539867], [0.423664, 2.004343, 15.770189], [0.496848, 5.013525, 16.680931], [8.413752, 3.025487, 17.708001], [6.827224, 1.00452, 0.041605], [0.489589, 4.023209, 1.019266], [8.412511, 2.002942, 2.027796], [8.414527, 5.027852, 3.052679], [0.423695, 3.021932, 3.967066], [7.493579, 2.005964, 13.305097], [9.009367, -0.000593, 12.391102], [9.011116, 3.025257, 11.366466], [7.42797, 1.005439, 10.358433], [5.843408, 9.033608, 9.379808], [9.011279, 2.003372, 8.372263], [7.424821, 0.017809, 7.346944], [7.494043, 3.022755, 6.433093], [8.711717, 0.987254, 5.200065], [0.792222, 9.05201, 14.537879], [2.001037, 7.017078, 15.764983], [2.076215, -0.000145, 16.68507], [0.491842, 8.033697, 17.707171], [8.412076, 6.01521, 0.040257], [2.073531, 9.031405, 1.018869], [0.490914, 7.012741, 2.027206], [0.491843, 0.017003, 3.052444], [2.007022, 8.032029, 3.96768], [9.076447, 7.017736, 13.305367], [1.087374, 5.011327, 12.395795], [1.089859, 8.03479, 11.368205], [9.012344, 6.015552, 10.359827], [7.42795, 4.023708, 9.380427], [1.089329, 7.013557, 8.373478], [9.009384, 5.028381, 7.34785], [9.078146, 8.031947, 6.433197], [0.790046, 5.996818, 5.200519]]}}, {"cell": "Σ5(310) tilt boundary with one Mo", "site": "in place of one W, 0.0 Å from site 2, 14 neighbours at 2.66–3.34 Å and the next at 4.27", "energy_from_the_grain_eV": -0.098, "k_mesh": [4, 3, 2], "energy_eV": -1117450.0812879, "stress_GPa": [[5.35, 0.0, -0.0639], [0.0, 3.3776, 0.0], [-0.0639, 0.0, 0.3473]], "total_site_moment_bohr_magnetons": 0.0, "start_made_by": "relaxation in the learned potential PET-OMat", "start_angstrom": {"symbols": ["W", "W", "W", "W", "W", "W", "W", "W", "W", "W", "W", "W", "W", "W", "W", "W", "W", "W", "W", "W", "W", "W", "W", "W", "W", "W", "W", "W", "W", "W", "W", "W", "W", "W", "W", "W", "W", "W", "W", "W", "W", "W", "W", "W", "W", "W", "W", "W", "W", "W", "W", "W", "W", "W", "W", "W", "W", "W", "W", "W", "W", "W", "W", "W", "W", "W", "W", "W", "W", "W", "W", "Mo", "W", "W", "W", "W", "W", "W", "W", "W", "W", "W", "W", "W", "W", "W", "W", "W", "W", "W", "W", "W", "W", "W", "W", "W", "W", "W", "W", "W", "W", "W", "W", "W", "W", "W", "W", "W"], "cell": [[9.5064, 0.0, 0.0], [0.0, 10.020625, 0.0], [0.0, 0.0, 18.675206]], "positions": [[2.374177, 4.040678, 14.537868], [3.594326, 2.005997, 15.770512], [3.661787, 5.010216, 16.684684], [2.075672, 3.024485, 17.710896], [0.489573, 1.00431, 0.042787], [3.65768, 4.022277, 1.020683], [2.074237, 2.002857, 2.029405], [2.075396, 5.028357, 3.05337], [3.592099, 3.023298, 3.967132], [1.154028, 2.005997, 13.305226], [2.670737, 0.000185, 12.390563], [2.672682, 3.024485, 11.36484], [1.090308, 1.00449, 10.358465], [9.012715, 9.032849, 9.380156], [2.674117, 2.002857, 8.371126], [1.088281, 0.018486, 7.347721], [1.156255, 3.023298, 6.4334], [2.374177, 0.988202, 5.200265], [3.958522, 9.051437, 14.537793], [5.178269, 7.016423, 15.770514], [5.246509, 0.000206, 16.684773], [3.659864, 8.03478, 17.71016], [2.073107, 6.014605, 0.0427], [5.242038, 9.032849, 1.020376], [3.658771, 7.013295, 2.028385], [3.660073, 0.018486, 3.05281], [5.173425, 8.034092, 3.966654], [2.738916, 7.01632, 13.305105], [4.255318, 5.010315, 12.390465], [4.257156, 8.034668, 11.365007], [2.675246, 6.014605, 10.357832], [1.090674, 4.022277, 9.379849], [4.259585, 7.01299, 8.370035], [2.672958, 5.028357, 7.347161], [2.740698, 8.033875, 6.433342], [3.955649, 6.000764, 5.20005], [5.542955, 4.040538, 14.537764], [6.763433, 2.006018, 15.770698], [6.830646, 5.010303, 16.684984], [5.244844, 3.024432, 17.71072], [3.658045, 1.00449, 0.042067], [6.827053, 4.022594, 1.022189], [5.243828, 2.002618, 2.028753], [5.241977, 5.028222, 3.052896], [6.758687, 3.021039, 3.966932], [4.322763, 2.005927, 13.304918], [5.839314, 9.5e-05, 12.39044], [5.841121, 3.024494, 11.36456], [4.25878, 1.00431, 10.357745], [2.67537, 9.032469, 9.379167], [5.842491, 2.002684, 8.370776], [4.257782, 0.016344, 7.345282], [4.327626, 3.024693, 6.431869], [5.54277, 0.987019, 5.200336], [7.127377, 9.051585, 14.537868], [8.347275, 7.016358, 15.770757], [8.41544, 9.5e-05, 16.685297], [6.828945, 8.034853, 17.709939], [5.242181, 6.014426, 0.041796], [8.411016, 9.032288, 1.022074], [6.827078, 7.013123, 2.02757], [6.829576, 0.015882, 3.053746], [8.339049, 8.026754, 3.970868], [5.90748, 7.016358, 13.304981], [7.424109, 5.010303, 12.390753], [7.425808, 8.034853, 11.365798], [5.843476, 6.01454, 10.357506], [4.260396, 4.022885, 9.377618], [7.427675, 7.013123, 8.372961], [5.845715, 5.030148, 7.341639], [5.915706, 8.026754, 6.429664], [7.127377, 5.998939, 5.200265], [8.7118, 4.040538, 14.537973], [0.425592, 2.005927, 15.77082], [0.493037, 5.010315, 16.685272], [8.413632, 3.024494, 17.711177], [6.827226, 1.004199, 0.042206], [0.487957, 4.022885, 1.022914], [8.412262, 2.002684, 2.029755], [8.409039, 5.030148, 3.058892], [0.420728, 3.024693, 3.968663], [7.491321, 2.006018, 13.30504], [9.008245, 0.000206, 12.390964], [9.00991, 3.024432, 11.365017], [7.427527, 1.004199, 10.358326], [5.843737, 9.032288, 9.378458], [9.010926, 2.002618, 8.371778], [7.425178, 0.015882, 7.346785], [7.496067, 3.021039, 6.4336], [8.711984, 0.987019, 5.200195], [0.789832, 9.051437, 14.537944], [2.009438, 7.01632, 15.770633], [2.077618, 0.000185, 16.685174], [0.491197, 8.034668, 17.71073], [8.411277, 6.01454, 0.043026], [2.072983, 9.032469, 1.021365], [0.488768, 7.01299, 2.030496], [0.490572, 0.016344, 3.055249], [2.007656, 8.033875, 3.96719], [9.076485, 7.016423, 13.305224], [1.086568, 5.010216, 12.391053], [1.088489, 8.03478, 11.365577], [9.012572, 6.014426, 10.358736], [7.4277, 4.022594, 9.378343], [1.089582, 7.013295, 8.372146], [9.012778, 5.028222, 7.347635], [9.081329, 8.034092, 6.433878], [0.792705, 6.000764, 5.200481]]}, "relaxed_by_dft_angstrom": {"symbols": ["W", "W", "W", "W", "W", "W", "W", "W", "W", "W", "W", "W", "W", "W", "W", "W", "W", "W", "W", "W", "W", "W", "W", "W", "W", "W", "W", "W", "W", "W", "W", "W", "W", "W", "W", "W", "W", "W", "W", "W", "W", "W", "W", "W", "W", "W", "W", "W", "W", "W", "W", "W", "W", "W", "W", "W", "W", "W", "W", "W", "W", "W", "W", "W", "W", "W", "W", "W", "W", "W", "W", "Mo", "W", "W", "W", "W", "W", "W", "W", "W", "W", "W", "W", "W", "W", "W", "W", "W", "W", "W", "W", "W", "W", "W", "W", "W", "W", "W", "W", "W", "W", "W", "W", "W", "W", "W", "W", "W"], "cell": [[9.5064, 0.0, 0.0], [0.0, 10.020625, 0.0], [0.0, 0.0, 18.675206]], "positions": [[2.374177, 4.040678, 14.537869], [3.594326, 2.005997, 15.770512], [3.661786, 5.010216, 16.684684], [2.075672, 3.024485, 17.710897], [0.489573, 1.00431, 0.042787], [3.65768, 4.022277, 1.020683], [2.074237, 2.002857, 2.029405], [2.075396, 5.028357, 3.05337], [3.592099, 3.023298, 3.967132], [1.154028, 2.005997, 13.305226], [2.670736, 0.000185, 12.390563], [2.672682, 3.024485, 11.364841], [1.090308, 1.00449, 10.358465], [9.012715, 9.032849, 9.380156], [2.674117, 2.002857, 8.371126], [1.088281, 0.018486, 7.347721], [1.156255, 3.023298, 6.4334], [2.374177, 0.988202, 5.200266], [3.958522, 9.051437, 14.537793], [5.178269, 7.016423, 15.770514], [5.246509, 0.000206, 16.684773], [3.659864, 8.03478, 17.71016], [2.073107, 6.014605, 0.0427], [5.242038, 9.032849, 1.020376], [3.658771, 7.013295, 2.028385], [3.660073, 0.018486, 3.05281], [5.173425, 8.034092, 3.966654], [2.738916, 7.01632, 13.305105], [4.255317, 5.010315, 12.390465], [4.257156, 8.034668, 11.365007], [2.675246, 6.014605, 10.357832], [1.090674, 4.022277, 9.379849], [4.259585, 7.01299, 8.370035], [2.672958, 5.028357, 7.347161], [2.740698, 8.033875, 6.433342], [3.955649, 6.000764, 5.20005], [5.542954, 4.040538, 14.537764], [6.763433, 2.006018, 15.770698], [6.830645, 5.010303, 16.684984], [5.244844, 3.024432, 17.71072], [3.658045, 1.00449, 0.042067], [6.827053, 4.022594, 1.022189], [5.243828, 2.002618, 2.028753], [5.241976, 5.028222, 3.052896], [6.758687, 3.021039, 3.966932], [4.322762, 2.005927, 13.304918], [5.839314, 9.5e-05, 12.39044], [5.841121, 3.024494, 11.36456], [4.25878, 1.00431, 10.357745], [2.67537, 9.032469, 9.379167], [5.842491, 2.002684, 8.370776], [4.257782, 0.016344, 7.345282], [4.327626, 3.024693, 6.431869], [5.54277, 0.987019, 5.200336], [7.127377, 9.051585, 14.537869], [8.347274, 7.016358, 15.770757], [8.41544, 9.5e-05, 16.685297], [6.828945, 8.034853, 17.709939], [5.242181, 6.014426, 0.041796], [8.411016, 9.032288, 1.022074], [6.827078, 7.013123, 2.02757], [6.829576, 0.015882, 3.053746], [8.339048, 8.026754, 3.970868], [5.907479, 7.016358, 13.304981], [7.424108, 5.010303, 12.390753], [7.425808, 8.034853, 11.365798], [5.843476, 6.01454, 10.357506], [4.260396, 4.022885, 9.377618], [7.427675, 7.013123, 8.372961], [5.845715, 5.030148, 7.341639], [5.915705, 8.026754, 6.429664], [7.127377, 5.998939, 5.200266], [8.711799, 4.040538, 14.537973], [0.425591, 2.005927, 15.77082], [0.493036, 5.010315, 16.685272], [8.413632, 3.024494, 17.711177], [6.827226, 1.004199, 0.042206], [0.487957, 4.022885, 1.022914], [8.412262, 2.002684, 2.029755], [8.409039, 5.030148, 3.058892], [0.420728, 3.024693, 3.968663], [7.491321, 2.006018, 13.30504], [9.008245, 0.000206, 12.390964], [9.00991, 3.024432, 11.365017], [7.427527, 1.004199, 10.358326], [5.843737, 9.032288, 9.378458], [9.010926, 2.002618, 8.371778], [7.425178, 0.015882, 7.346785], [7.496067, 3.021039, 6.4336], [8.711984, 0.987019, 5.200195], [0.789832, 9.051437, 14.537944], [2.009438, 7.01632, 15.770633], [2.077617, 0.000185, 16.685174], [0.491197, 8.034668, 17.71073], [8.411277, 6.01454, 0.043026], [2.072983, 9.032469, 1.021365], [0.488768, 7.01299, 2.030496], [0.490572, 0.016344, 3.055249], [2.007656, 8.033875, 3.96719], [9.076485, 7.016423, 13.305224], [1.086567, 5.010216, 12.391053], [1.088489, 8.03478, 11.365577], [9.012572, 6.014426, 10.358736], [7.4277, 4.022594, 9.378343], [1.089582, 7.013295, 8.372146], [9.012777, 5.028222, 7.347635], [9.081329, 8.034092, 6.433878], [0.792705, 6.000764, 5.200481]]}}, {"cell": "Σ5(310) tilt boundary with one Mo", "site": "in place of one W, 0.0 Å from site 4, 14 neighbours at 2.66–3.34 Å and the next at 4.40", "energy_from_the_grain_eV": -0.025, "k_mesh": [4, 3, 2], "energy_eV": -1117450.0087616409, "stress_GPa": [[5.406, -0.0122, -0.0198], [-0.0122, 3.4004, -0.0048], [-0.0198, -0.0048, 0.3527]], "total_site_moment_bohr_magnetons": 0.0, "start_made_by": "relaxation in the learned potential PET-OMat", "start_angstrom": {"symbols": ["W", "W", "W", "Mo", "W", "W", "W", "W", "W", "W", "W", "W", "W", "W", "W", "W", "W", "W", "W", "W", "W", "W", "W", "W", "W", "W", "W", "W", "W", "W", "W", "W", "W", "W", "W", "W", "W", "W", "W", "W", "W", "W", "W", "W", "W", "W", "W", "W", "W", "W", "W", "W", "W", "W", "W", "W", "W", "W", "W", "W", "W", "W", "W", "W", "W", "W", "W", "W", "W", "W", "W", "W", "W", "W", "W", "W", "W", "W", "W", "W", "W", "W", "W", "W", "W", "W", "W", "W", "W", "W", "W", "W", "W", "W", "W", "W", "W", "W", "W", "W", "W", "W", "W", "W", "W", "W", "W", "W"], "cell": [[9.5064, 0.0, 0.0], [0.0, 10.020625, 0.0], [0.0, 0.0, 18.675206]], "positions": [[2.374063, 4.038438, 14.539945], [3.59431, 2.010253, 15.777134], [3.663807, 5.009214, 16.685294], [2.080102, 3.025879, 17.711505], [0.495298, 1.007913, 0.040151], [3.659765, 4.023214, 1.017641], [2.078658, 2.0047, 2.029024], [2.079801, 5.029388, 3.051927], [3.596087, 3.02427, 3.966277], [1.149057, 2.002863, 13.305974], [2.667034, -0.000674, 12.39151], [2.669299, 3.02295, 11.366769], [1.086303, 1.00283, 10.358831], [9.008487, 9.031258, 9.379773], [2.669203, 2.001629, 8.372538], [1.083958, 0.015899, 7.347262], [1.151666, 3.021466, 6.433529], [2.375703, 0.988472, 5.201085], [3.957422, 9.050734, 14.539938], [5.179994, 7.01618, 15.771222], [5.249131, 0.001379, 16.683199], [3.663954, 8.036145, 17.710051], [2.077536, 6.017359, 0.042209], [5.24575, 9.035403, 1.019341], [3.663132, 7.015275, 2.0278], [3.664114, 0.019697, 3.053341], [5.180461, 8.03408, 3.965835], [2.735321, 7.014186, 13.304512], [4.252173, 5.009261, 12.391353], [4.253824, 8.033568, 11.365979], [2.670625, 6.012938, 10.358816], [1.086518, 4.020956, 9.380113], [4.253619, 7.011918, 8.372333], [2.668461, 5.026232, 7.347179], [2.736184, 8.031709, 6.433302], [3.959925, 5.998746, 5.199899], [5.542792, 4.041125, 14.539132], [6.76633, 2.007662, 15.769889], [6.833855, 5.010882, 16.684315], [5.249254, 3.026018, 17.710688], [3.661098, 1.007545, 0.040467], [6.83075, 4.024064, 1.019783], [5.246603, 2.004943, 2.027164], [5.24788, 5.029484, 3.052064], [6.764712, 3.024055, 3.96517], [4.318278, 2.003569, 13.310004], [5.835645, -0.000634, 12.392056], [5.837512, 3.022739, 11.36706], [4.25486, 1.003042, 10.35964], [2.670866, 9.031429, 9.379941], [5.83794, 2.001716, 8.372671], [4.252989, 0.015826, 7.347303], [4.320474, 3.021358, 6.433787], [5.544515, 0.988739, 5.200506], [7.126775, 9.049761, 14.53929], [8.352091, 7.01627, 15.770898], [8.419399, 0.002177, 16.682701], [6.832816, 8.036196, 17.709694], [5.245792, 6.015541, 0.041583], [8.415862, 9.035352, 1.019213], [6.831887, 7.014935, 2.027003], [6.832651, 0.01999, 3.052359], [8.3484, 8.034108, 3.965882], [5.904272, 7.014223, 13.304713], [7.421176, 5.00904, 12.392044], [7.422363, 8.033329, 11.36563], [5.839592, 6.013098, 10.358603], [4.255226, 4.020926, 9.380489], [7.422542, 7.011864, 8.372131], [5.837243, 5.026347, 7.347196], [5.905032, 8.031606, 6.433196], [7.128703, 5.998478, 5.199887], [8.712524, 4.038165, 14.54034], [0.434124, 2.009445, 15.773892], [0.497372, 5.008997, 16.685748], [8.417643, 3.026062, 17.710484], [6.831215, 1.005913, 0.040869], [0.494829, 4.023223, 1.017655], [8.417176, 2.004797, 2.027008], [8.418084, 5.029442, 3.051803], [0.426851, 3.024188, 3.966304], [7.488211, 2.003511, 13.303893], [9.004613, -0.001484, 12.39045], [9.006952, 3.023042, 11.365755], [7.42372, 1.002695, 10.358672], [5.839561, 9.031466, 9.380059], [9.006796, 2.001579, 8.372376], [7.421564, 0.015894, 7.34707], [7.489052, 3.021485, 6.433157], [8.713129, 0.988737, 5.200596], [0.78908, 9.0514, 14.539005], [2.012543, 7.015576, 15.770922], [2.080795, -0.000639, 16.684404], [0.495388, 8.036264, 17.710065], [8.415955, 6.015631, 0.041567], [2.077849, 9.036343, 1.019966], [0.494484, 7.015489, 2.027789], [0.495124, 0.019662, 3.05312], [2.011398, 8.034257, 3.966088], [9.072986, 7.014459, 13.304303], [1.082868, 5.008963, 12.391632], [1.085005, 8.033255, 11.365575], [9.008399, 6.012894, 10.358533], [7.423859, 4.020895, 9.380226], [1.08494, 7.011718, 8.37216], [9.00599, 5.026236, 7.346889], [9.073859, 8.031721, 6.433071], [0.791026, 5.998653, 5.199811]]}, "relaxed_by_dft_angstrom": {"symbols": ["W", "W", "W", "Mo", "W", "W", "W", "W", "W", "W", "W", "W", "W", "W", "W", "W", "W", "W", "W", "W", "W", "W", "W", "W", "W", "W", "W", "W", "W", "W", "W", "W", "W", "W", "W", "W", "W", "W", "W", "W", "W", "W", "W", "W", "W", "W", "W", "W", "W", "W", "W", "W", "W", "W", "W", "W", "W", "W", "W", "W", "W", "W", "W", "W", "W", "W", "W", "W", "W", "W", "W", "W", "W", "W", "W", "W", "W", "W", "W", "W", "W", "W", "W", "W", "W", "W", "W", "W", "W", "W", "W", "W", "W", "W", "W", "W", "W", "W", "W", "W", "W", "W", "W", "W", "W", "W", "W", "W"], "cell": [[9.5064, 0.0, 0.0], [0.0, 10.020625, 0.0], [0.0, 0.0, 18.675206]], "positions": [[2.37476, 4.040915, 14.5371], [3.589715, 2.009173, 15.776062], [3.660332, 5.009861, 16.685324], [2.075969, 3.024728, 17.709441], [0.490839, 1.007081, 0.04017], [3.656957, 4.023014, 1.019227], [2.074512, 2.003148, 2.028863], [2.077267, 5.027947, 3.051964], [3.592701, 3.02291, 3.967614], [1.156195, 2.00454, 13.306413], [2.671188, -0.000985, 12.391313], [2.673579, 3.024065, 11.366085], [1.090108, 1.00462, 10.358706], [9.012188, 9.032998, 9.37989], [2.673497, 2.002701, 8.37222], [1.08743, 0.017407, 7.346931], [1.156042, 3.022052, 6.432989], [2.374771, 0.987046, 5.200947], [3.957248, 9.050683, 14.539281], [5.176142, 7.014491, 15.770969], [5.245495, 0.001376, 16.683797], [3.659591, 8.03564, 17.709363], [2.073686, 6.016249, 0.042243], [5.242045, 9.034421, 1.019994], [3.659348, 7.014092, 2.027969], [3.661332, 0.018375, 3.052906], [5.176834, 8.032185, 3.967401], [2.739717, 7.015672, 13.305268], [4.255576, 5.009529, 12.3915], [4.257685, 8.034505, 11.366272], [2.674677, 6.014832, 10.358331], [1.090327, 4.022596, 9.379835], [4.258172, 7.013035, 8.372099], [2.67186, 5.027718, 7.346937], [2.740823, 8.032042, 6.432854], [3.958252, 5.99704, 5.199622], [5.543352, 4.04095, 14.537896], [6.762681, 2.005813, 15.771169], [6.830216, 5.010576, 16.684971], [5.244746, 3.025639, 17.709727], [3.656921, 1.006558, 0.041001], [6.826897, 4.023866, 1.020733], [5.242935, 2.003559, 2.027188], [5.245368, 5.027799, 3.052385], [6.760507, 3.021944, 3.967419], [4.323114, 2.004488, 13.309572], [5.839623, -0.000803, 12.391621], [5.841673, 3.024136, 11.366972], [4.258885, 1.004733, 10.359434], [2.674804, 9.03305, 9.379685], [5.842396, 2.002797, 8.372395], [4.256258, 0.017497, 7.347252], [4.325024, 3.021812, 6.433184], [5.543171, 0.987014, 5.200169], [7.126299, 9.050411, 14.538358], [8.346637, 7.014812, 15.770569], [8.415134, 0.000519, 16.684255], [6.828122, 8.035497, 17.709226], [5.242099, 6.014927, 0.042042], [8.411679, 9.03427, 1.020209], [6.828151, 7.014294, 2.027589], [6.830112, 0.018558, 3.053012], [8.344912, 8.032949, 3.967871], [5.90894, 7.015498, 13.305313], [7.424561, 5.009547, 12.391493], [7.426569, 8.034657, 11.366235], [5.843445, 6.014799, 10.358702], [4.258981, 4.022588, 9.380092], [7.426776, 7.013055, 8.372157], [5.840688, 5.027794, 7.347037], [5.909808, 8.03211, 6.432528], [7.12732, 5.99664, 5.199321], [8.712286, 4.039237, 14.537767], [0.424224, 2.006859, 15.771773], [0.492644, 5.009628, 16.685172], [8.412726, 3.025587, 17.710216], [6.827053, 1.005474, 0.041744], [0.490542, 4.022476, 1.019036], [8.41307, 2.00376, 2.027369], [8.415509, 5.028208, 3.052121], [0.423445, 3.02274, 3.967051], [7.492422, 2.005061, 13.305116], [9.008833, -0.000706, 12.391536], [9.011117, 3.024236, 11.366531], [7.427547, 1.004547, 10.358724], [5.843539, 9.033051, 9.379852], [9.011115, 2.002839, 8.372335], [7.425098, 0.017512, 7.346878], [7.493794, 3.021974, 6.43295], [8.712077, 0.987362, 5.200393], [0.788563, 9.050367, 14.538076], [2.008455, 7.014497, 15.771364], [2.077434, -0.001324, 16.68439], [0.49052, 8.035228, 17.709507], [8.411815, 6.015096, 0.041754], [2.073657, 9.034791, 1.020182], [0.490527, 7.014068, 2.028033], [0.492373, 0.018432, 3.052363], [2.007566, 8.032814, 3.967564], [9.077814, 7.015395, 13.304878], [1.086968, 5.009408, 12.390578], [1.088927, 8.03458, 11.365844], [9.012224, 6.014758, 10.358565], [7.427822, 4.022598, 9.380132], [1.0893, 7.013074, 8.372075], [9.009372, 5.027808, 7.346981], [9.078203, 8.031885, 6.432875], [0.789639, 5.997094, 5.199597]]}}, {"cell": "clean Σ5(210) tilt boundary", "k_mesh": [4, 5, 2], "energy_eV": -873348.3189772194, "stress_GPa": [[3.3706, -0.0, -0.0], [-0.0, 5.5311, -0.2072], [-0.0, -0.2072, -0.4242]], "total_site_moment_bohr_magnetons": 0.0, "start_made_by": "relaxation in the learned potential PET-OMat", "start_angstrom": {"symbols": ["W", "W", "W", "W", "W", "W", "W", "W", "W", "W", "W", "W", "W", "W", "W", "W", "W", "W", "W", "W", "W", "W", "W", "W", "W", "W", "W", "W", "W", "W", "W", "W", "W", "W", "W", "W", "W", "W", "W", "W", "W", "W", "W", "W", "W", "W", "W", "W", "W", "W", "W", "W", "W", "W", "W", "W", "W", "W", "W", "W", "W", "W", "W", "W", "W", "W", "W", "W", "W", "W", "W", "W", "W", "W", "W", "W", "W", "W", "W", "W", "W", "W", "W", "W"], "cell": [[9.5064, 0.0, 0.0], [0.0, 7.085652, -0.0], [0.0, 3.306638, 20.520443]], "positions": [[3.970209, 3.600212, 15.519647], [0.779628, 8.123897, 16.835357], [2.358479, 5.814654, 17.08991], [0.761426, 3.705088, 18.057112], [2.355851, 8.637612, 18.879548], [0.770476, 6.485884, 19.421484], [2.352271, 4.395196, 20.117152], [0.767871, 5.997324, 0.43363], [2.354876, 3.906635, 1.129298], [0.771451, 1.754907, 1.671234], [2.345826, 6.687431, 2.49367], [0.774079, 4.577866, 3.460872], [2.364028, 2.268622, 3.715425], [8.723409, 6.792307, 5.031135], [2.373225, 8.440734, 14.781387], [0.788469, 6.260238, 14.281491], [2.377151, 4.167662, 13.43645], [0.790632, 9.103131, 12.713477], [2.374877, 6.957608, 12.073892], [0.790309, 4.85036, 11.343354], [2.374733, 2.725587, 10.60598], [0.790333, 7.666932, 9.944802], [2.374709, 5.542159, 9.207428], [0.790477, 3.434911, 8.47689], [2.375032, 1.289388, 7.837305], [0.792751, 6.224857, 7.114332], [2.372869, 4.132281, 6.269291], [0.788825, 1.951785, 5.769395], [7.139009, 3.600212, 15.519647], [3.948428, 8.123897, 16.835357], [5.527279, 5.814654, 17.08991], [3.930226, 3.705088, 18.057112], [5.524651, 8.637612, 18.879548], [3.939276, 6.485884, 19.421484], [5.521071, 4.395196, 20.117152], [3.936671, 5.997324, 0.43363], [5.523676, 3.906635, 1.129298], [3.940251, 1.754907, 1.671234], [5.514626, 6.687431, 2.49367], [3.942879, 4.577866, 3.460872], [5.532828, 2.268622, 3.715425], [2.385809, 6.792307, 5.031135], [5.542025, 8.440734, 14.781387], [3.957269, 6.260238, 14.281491], [5.545951, 4.167662, 13.43645], [3.959432, 9.103131, 12.713477], [5.543677, 6.957608, 12.073892], [3.959109, 4.85036, 11.343354], [5.543533, 2.725587, 10.60598], [3.959133, 7.666932, 9.944802], [5.543509, 5.542159, 9.207428], [3.959277, 3.434911, 8.47689], [5.543832, 1.289388, 7.837305], [3.961551, 6.224857, 7.114332], [5.541669, 4.132281, 6.269291], [3.957625, 1.951785, 5.769395], [0.801409, 3.600212, 15.519647], [7.117228, 8.123897, 16.835357], [8.696079, 5.814654, 17.08991], [7.099026, 3.705088, 18.057112], [8.693451, 8.637612, 18.879548], [7.108076, 6.485884, 19.421484], [8.689871, 4.395196, 20.117152], [7.105471, 5.997324, 0.43363], [8.692476, 3.906635, 1.129298], [7.109051, 1.754907, 1.671234], [8.683426, 6.687431, 2.49367], [7.111679, 4.577866, 3.460872], [8.701628, 2.268622, 3.715425], [5.554609, 6.792307, 5.031135], [8.710825, 8.440734, 14.781387], [7.126069, 6.260238, 14.281491], [8.714751, 4.167662, 13.43645], [7.128232, 9.103131, 12.713477], [8.712477, 6.957608, 12.073892], [7.127909, 4.85036, 11.343354], [8.712333, 2.725587, 10.60598], [7.127933, 7.666932, 9.944802], [8.712309, 5.542159, 9.207428], [7.128077, 3.434911, 8.47689], [8.712632, 1.289388, 7.837305], [7.130351, 6.224857, 7.114332], [8.710469, 4.132281, 6.269291], [7.126425, 1.951785, 5.769395]]}, "relaxed_by_dft_angstrom": {"symbols": ["W", "W", "W", "W", "W", "W", "W", "W", "W", "W", "W", "W", "W", "W", "W", "W", "W", "W", "W", "W", "W", "W", "W", "W", "W", "W", "W", "W", "W", "W", "W", "W", "W", "W", "W", "W", "W", "W", "W", "W", "W", "W", "W", "W", "W", "W", "W", "W", "W", "W", "W", "W", "W", "W", "W", "W", "W", "W", "W", "W", "W", "W", "W", "W", "W", "W", "W", "W", "W", "W", "W", "W", "W", "W", "W", "W", "W", "W", "W", "W", "W", "W", "W", "W"], "cell": [[9.5064, 0.0, 0.0], [0.0, 7.085652, 0.0], [0.0, 3.306638, 20.520443]], "positions": [[3.996915, 3.588903, 15.539296], [0.775267, 8.171619, 16.817255], [2.34788, 5.810677, 17.122332], [0.736823, 3.701571, 18.064305], [2.341086, 8.6205, 18.886133], [0.757346, 6.487982, 19.422564], [2.335511, 4.38627, 20.125752], [0.751111, 6.006249, 0.42503], [2.341746, 3.904537, 1.128218], [0.756686, 1.772019, 1.664649], [2.321223, 6.690948, 2.486477], [0.76348, 4.581842, 3.42845], [2.359667, 2.2209, 3.733527], [8.750115, 6.803617, 5.011486], [2.380183, 8.383916, 14.762069], [0.794782, 6.221426, 14.262288], [2.389247, 4.145923, 13.441897], [0.799712, 9.100869, 12.711982], [2.382005, 6.95183, 12.055969], [0.797826, 4.84338, 11.342468], [2.383155, 2.723658, 10.603787], [0.798755, 7.668861, 9.946995], [2.382226, 5.549139, 9.208314], [0.797605, 3.440689, 8.494813], [2.384112, 1.29165, 7.8388], [0.804847, 6.246596, 7.108885], [2.379182, 4.171093, 6.288494], [0.795783, 2.008603, 5.788713], [7.165715, 3.588903, 15.539296], [3.944067, 8.171619, 16.817255], [5.51668, 5.810677, 17.122332], [3.905623, 3.701571, 18.064305], [5.509886, 8.6205, 18.886133], [3.926146, 6.487982, 19.422564], [5.504311, 4.38627, 20.125752], [3.919911, 6.006249, 0.42503], [5.510546, 3.904537, 1.128218], [3.925486, 1.772019, 1.664649], [5.490023, 6.690948, 2.486477], [3.93228, 4.581842, 3.42845], [5.528467, 2.2209, 3.733527], [2.412515, 6.803617, 5.011486], [5.548983, 8.383916, 14.762069], [3.963582, 6.221426, 14.262288], [5.558047, 4.145923, 13.441897], [3.968512, 9.100869, 12.711982], [5.550805, 6.95183, 12.055969], [3.966626, 4.84338, 11.342468], [5.551955, 2.723658, 10.603787], [3.967555, 7.668861, 9.946995], [5.551026, 5.549139, 9.208314], [3.966405, 3.440689, 8.494813], [5.552912, 1.29165, 7.8388], [3.973647, 6.246596, 7.108885], [5.547982, 4.171093, 6.288494], [3.964583, 2.008603, 5.788713], [0.828115, 3.588903, 15.539296], [7.112867, 8.171619, 16.817255], [8.68548, 5.810677, 17.122332], [7.074423, 3.701571, 18.064305], [8.678686, 8.6205, 18.886133], [7.094946, 6.487982, 19.422564], [8.673111, 4.38627, 20.125752], [7.088711, 6.006249, 0.42503], [8.679346, 3.904537, 1.128218], [7.094286, 1.772019, 1.664649], [8.658823, 6.690948, 2.486477], [7.10108, 4.581842, 3.42845], [8.697267, 2.2209, 3.733527], [5.581315, 6.803617, 5.011486], [8.717783, 8.383916, 14.762069], [7.132382, 6.221426, 14.262288], [8.726847, 4.145923, 13.441897], [7.137312, 9.100869, 12.711982], [8.719605, 6.95183, 12.055969], [7.135426, 4.84338, 11.342468], [8.720755, 2.723658, 10.603787], [7.136355, 7.668861, 9.946995], [8.719826, 5.549139, 9.208314], [7.135205, 3.440689, 8.494813], [8.721712, 1.29165, 7.8388], [7.142447, 6.246596, 7.108885], [8.716782, 4.171093, 6.288494], [7.133383, 2.008603, 5.788713]]}}, {"cell": "Σ5(210) tilt boundary with one Mo", "site": "in place of one W, 0.2 Å from site 1, 12 neighbours at 2.51–3.32 Å and the next at 3.72", "energy_from_the_grain_eV": -0.238, "k_mesh": [4, 5, 2], "energy_eV": -867918.8561197314, "stress_GPa": [[3.7052, 0.0041, -0.0621], [0.0041, 5.4069, -0.3381], [-0.0621, -0.3381, -0.1497]], "total_site_moment_bohr_magnetons": 0.0, "start_made_by": "relaxation in the learned potential PET-OMat", "start_angstrom": {"symbols": ["W", "W", "W", "W", "W", "W", "W", "W", "W", "W", "W", "W", "W", "W", "W", "W", "W", "W", "W", "W", "W", "W", "W", "W", "W", "W", "W", "W", "Mo", "W", "W", "W", "W", "W", "W", "W", "W", "W", "W", "W", "W", "W", "W", "W", "W", "W", "W", "W", "W", "W", "W", "W", "W", "W", "W", "W", "W", "W", "W", "W", "W", "W", "W", "W", "W", "W", "W", "W", "W", "W", "W", "W", "W", "W", "W", "W", "W", "W", "W", "W", "W", "W", "W", "W"], "cell": [[9.5064, 0.0, 0.0], [0.0, 7.085652, 0.0], [0.0, 3.306638, 20.520443]], "positions": [[3.990221, 3.59042, 15.54285], [0.775918, 8.179078, 16.821957], [2.348223, 5.814794, 17.127563], [0.732693, 3.705268, 18.066207], [2.341178, 8.62204, 18.890957], [0.75603, 6.488378, 19.425646], [2.33441, 4.38622, 20.129761], [0.749383, 6.006284, 0.428546], [2.341423, 3.90378, 1.131388], [0.755442, 1.771894, 1.66803], [2.318672, 6.691896, 2.489642], [0.763095, 4.582762, 3.430753], [2.360397, 2.222308, 3.738233], [8.755346, 6.804044, 5.01648], [2.384499, 8.381034, 14.766633], [0.796643, 6.222396, 14.272208], [2.39472, 4.146914, 13.444318], [0.803111, 9.101438, 12.719629], [2.386135, 6.952137, 12.062904], [0.80035, 4.843342, 11.351637], [2.38749, 2.723579, 10.610893], [0.802649, 7.669227, 9.95463], [2.386273, 5.549051, 9.216733], [0.801265, 3.441319, 8.502281], [2.38783, 1.292273, 7.845678], [0.808607, 6.248619, 7.117782], [2.38213, 4.173534, 6.295716], [0.798405, 2.009862, 5.794474], [7.177534, 3.584673, 15.553627], [3.948197, 8.178564, 16.821935], [5.515411, 5.819418, 17.122935], [3.904982, 3.704825, 18.06578], [5.510648, 8.621788, 18.889882], [3.925596, 6.488127, 19.425536], [5.506082, 4.385108, 20.125413], [3.919025, 6.006252, 0.428585], [5.510325, 3.903289, 1.13114], [3.925202, 1.771857, 1.667978], [5.487274, 6.691613, 2.489278], [3.931936, 4.582869, 3.431065], [5.529033, 2.222617, 3.738328], [2.416156, 6.804184, 5.016654], [5.554389, 8.386507, 14.768861], [3.970525, 6.222825, 14.271847], [5.567847, 4.147024, 13.461454], [3.974278, 9.101424, 12.719629], [5.55544, 6.951677, 12.064854], [3.972353, 4.84333, 11.351568], [5.556624, 2.724278, 10.613347], [3.971604, 7.669139, 9.954499], [5.555529, 5.549285, 9.217091], [3.97041, 3.441185, 8.502225], [5.556658, 1.29256, 7.846103], [3.977602, 6.248639, 7.117289], [5.550798, 4.173611, 6.295964], [3.967227, 2.009545, 5.794657], [0.851761, 3.591308, 15.54376], [7.115053, 8.14904, 16.824964], [8.687615, 5.820253, 17.124724], [7.072129, 3.702959, 18.049736], [8.677695, 8.622327, 18.88964], [7.094008, 6.485937, 19.428094], [8.669158, 4.385101, 20.1258], [7.087468, 6.006039, 0.428054], [8.678885, 3.903333, 1.131179], [7.093484, 1.77126, 1.669167], [8.655874, 6.691603, 2.489575], [7.1006, 4.583001, 3.430079], [8.697778, 2.222524, 3.738296], [5.586737, 6.804385, 5.016361], [8.721269, 8.386101, 14.768675], [7.137272, 6.225591, 14.265687], [8.728381, 4.146566, 13.460354], [7.141708, 9.101747, 12.720508], [8.723246, 6.951685, 12.064602], [7.139485, 4.842722, 11.35319], [8.724673, 2.724293, 10.613173], [7.140293, 7.668856, 9.954651], [8.723348, 5.549191, 9.217156], [7.139026, 3.441168, 8.502368], [8.725383, 1.292549, 7.845996], [7.146354, 6.248596, 7.117425], [8.719603, 4.173598, 6.295791], [7.135974, 2.009645, 5.794641]]}, "relaxed_by_dft_angstrom": {"symbols": ["W", "W", "W", "W", "W", "W", "W", "W", "W", "W", "W", "W", "W", "W", "W", "W", "W", "W", "W", "W", "W", "W", "W", "W", "W", "W", "W", "W", "Mo", "W", "W", "W", "W", "W", "W", "W", "W", "W", "W", "W", "W", "W", "W", "W", "W", "W", "W", "W", "W", "W", "W", "W", "W", "W", "W", "W", "W", "W", "W", "W", "W", "W", "W", "W", "W", "W", "W", "W", "W", "W", "W", "W", "W", "W", "W", "W", "W", "W", "W", "W", "W", "W", "W", "W"], "cell": [[9.5064, 0.0, 0.0], [0.0, 7.085652, 0.0], [0.0, 3.306638, 20.520443]], "positions": [[4.1311, 3.590864, 15.561294], [0.742504, 8.168846, 16.821471], [2.287739, 5.83099, 17.124198], [0.584215, 3.711741, 18.068444], [2.244694, 8.634583, 18.886084], [0.660457, 6.498701, 19.433421], [2.221314, 4.397283, 20.129393], [0.635197, 6.012576, 0.430659], [2.245633, 3.911994, 1.127993], [0.659779, 1.775391, 1.672795], [2.164575, 6.699793, 2.491839], [0.701166, 4.577078, 3.436337], [2.332101, 2.234549, 3.738934], [8.912817, 6.797324, 4.996034], [2.423846, 8.381802, 14.761777], [0.836073, 6.205393, 14.276682], [2.469982, 4.135615, 13.44037], [0.864138, 9.094912, 12.719351], [2.442554, 6.943884, 12.062724], [0.858188, 4.838074, 11.351276], [2.449225, 2.718088, 10.609334], [0.86512, 7.663916, 9.953883], [2.444993, 5.544596, 9.21485], [0.85949, 3.439055, 8.500783], [2.451729, 1.287878, 7.844391], [0.888052, 6.246138, 7.116545], [2.426924, 4.175524, 6.293194], [0.843822, 2.001228, 5.798291], [7.33596, 3.58711, 15.577579], [3.915261, 8.169664, 16.820266], [5.451799, 5.838738, 17.122076], [3.752848, 3.709635, 18.06512], [5.413511, 8.634741, 18.885828], [3.830156, 6.498004, 19.431595], [5.393157, 4.39648, 20.121757], [3.804763, 6.012517, 0.43011], [5.414416, 3.911629, 1.127844], [3.829472, 1.775538, 1.672125], [5.332268, 6.700595, 2.490745], [3.870798, 4.574952, 3.436329], [5.50047, 2.234083, 3.738951], [2.56828, 6.795581, 4.995561], [5.591948, 8.382177, 14.764083], [4.007708, 6.207228, 14.274228], [5.64172, 4.134895, 13.455021], [4.034809, 9.095056, 12.71884], [5.611938, 6.943343, 12.065587], [4.029585, 4.838126, 11.349897], [5.618555, 2.718243, 10.611736], [4.033944, 7.664204, 9.953668], [5.614385, 5.544441, 9.215624], [4.028496, 3.438948, 8.500311], [5.620416, 1.288123, 7.844831], [4.056728, 6.2467, 7.116428], [5.595281, 4.175072, 6.292214], [4.012043, 2.00075, 5.798049], [0.992659, 3.597716, 15.566506], [7.076828, 8.151339, 16.825756], [8.626026, 5.843342, 17.126936], [6.927407, 3.710521, 18.054083], [8.581194, 8.635252, 18.884074], [6.998748, 6.498105, 19.434982], [8.557159, 4.397695, 20.12503], [6.973913, 6.013141, 0.429789], [8.583151, 3.911567, 1.127954], [6.997063, 1.775307, 1.672916], [8.499944, 6.699762, 2.492146], [7.039178, 4.576642, 3.444554], [8.669548, 2.233448, 3.739219], [5.735338, 6.798293, 4.995847], [8.761966, 8.381853, 14.763589], [7.175785, 6.211759, 14.272854], [8.804393, 4.134121, 13.453352], [7.202666, 9.093463, 12.719213], [8.779084, 6.942868, 12.064908], [7.197084, 4.837036, 11.351728], [8.786139, 2.718006, 10.611307], [7.202661, 7.663659, 9.95397], [8.781992, 5.544327, 9.215679], [7.19709, 3.438359, 8.500455], [8.789388, 1.287884, 7.844545], [7.225925, 6.246178, 7.114099], [8.763951, 4.174964, 6.292594], [7.181064, 2.000486, 5.797868]]}}, {"cell": "Σ5(210) tilt boundary with one Mo", "site": "in place of one W, 0.1 Å from site 3, 15 neighbours at 2.74–3.49 Å and the next at 4.05", "energy_from_the_grain_eV": -0.189, "k_mesh": [4, 5, 2], "energy_eV": -867918.808510899, "stress_GPa": [[3.6258, 0.018, 0.0335], [0.018, 5.4038, -0.2933], [0.0335, -0.2933, -0.3802]], "total_site_moment_bohr_magnetons": 0.0, "start_made_by": "relaxation in the learned potential PET-OMat", "start_angstrom": {"symbols": ["W", "W", "W", "W", "W", "W", "W", "W", "W", "W", "W", "W", "W", "W", "W", "W", "W", "W", "W", "W", "W", "W", "W", "W", "W", "W", "W", "W", "W", "W", "W", "W", "W", "W", "W", "W", "W", "W", "W", "Mo", "W", "W", "W", "W", "W", "W", "W", "W", "W", "W", "W", "W", "W", "W", "W", "W", "W", "W", "W", "W", "W", "W", "W", "W", "W", "W", "W", "W", "W", "W", "W", "W", "W", "W", "W", "W", "W", "W", "W", "W", "W", "W", "W", "W"], "cell": [[9.5064, 0.0, 0.0], [0.0, 7.085652, 0.0], [0.0, 3.306638, 20.520443]], "positions": [[4.007535, 3.590123, 15.544659], [0.777449, 8.173692, 16.822861], [2.347309, 5.811677, 17.126226], [0.732435, 3.702104, 18.068715], [2.340041, 8.619736, 18.891989], [0.755315, 6.486295, 19.427049], [2.333069, 4.385634, 20.131334], [0.749291, 6.00513, 0.431896], [2.341028, 3.903726, 1.133616], [0.755945, 1.77129, 1.671387], [2.32062, 6.691584, 2.490492], [0.762555, 4.584303, 3.433322], [2.360411, 2.226756, 3.738367], [8.756163, 6.804337, 5.017363], [2.385116, 8.384431, 14.767625], [0.799938, 6.223628, 14.268552], [2.395706, 4.147337, 13.4495], [0.804927, 9.101462, 12.718181], [2.386782, 6.952064, 12.061946], [0.802679, 4.843313, 11.349228], [2.388108, 2.723422, 10.609957], [0.803217, 7.668846, 9.95377], [2.387157, 5.548919, 9.214462], [0.801734, 3.440775, 8.501586], [2.388153, 1.291368, 7.844606], [0.809025, 6.248793, 7.117962], [2.382112, 4.172967, 6.297091], [0.798284, 2.011452, 5.793175], [7.175907, 3.590041, 15.545178], [3.946463, 8.173875, 16.822878], [5.516246, 5.811674, 17.126358], [3.901628, 3.702369, 18.067461], [5.509672, 8.61966, 18.891953], [3.924394, 6.486609, 19.426782], [5.502526, 4.385643, 20.131375], [3.917811, 6.00618, 0.428166], [5.509176, 3.903616, 1.133443], [3.924004, 1.771809, 1.66947], [5.482503, 6.690746, 2.490533], [3.932119, 4.590921, 3.431477], [5.528629, 2.22667, 3.738429], [2.408664, 6.810048, 5.016873], [5.553962, 8.38446, 14.76767], [3.968665, 6.223777, 14.268605], [5.564416, 4.14741, 13.449441], [3.97377, 9.101086, 12.717662], [5.555474, 6.952013, 12.06199], [3.971379, 4.843169, 11.348987], [5.556784, 2.723318, 10.609981], [3.972072, 7.66784, 9.951852], [5.555208, 5.54894, 9.214418], [3.970743, 3.440261, 8.50156], [5.557165, 1.291289, 7.844609], [3.97798, 6.244613, 7.109052], [5.551323, 4.172957, 6.29657], [3.967471, 2.007919, 5.795973], [0.839292, 3.59008, 15.545262], [7.115458, 8.173779, 16.822927], [8.684994, 5.811618, 17.127121], [7.070886, 3.702093, 18.068553], [8.677957, 8.619867, 18.892566], [7.093576, 6.486232, 19.427048], [8.670925, 4.384666, 20.132533], [7.086125, 6.005129, 0.431885], [8.678222, 3.902934, 1.133048], [7.092, 1.771076, 1.671535], [8.654812, 6.691993, 2.491734], [7.100696, 4.584238, 3.433043], [8.697384, 2.223132, 3.73836], [5.595192, 6.809494, 5.016063], [8.722827, 8.384679, 14.767868], [7.137498, 6.223689, 14.268621], [8.733275, 4.147434, 13.449977], [7.142407, 9.101343, 12.718143], [8.724248, 6.952096, 12.062165], [7.139983, 4.843362, 11.349204], [8.725639, 2.723666, 10.610335], [7.140806, 7.668608, 9.953496], [8.724262, 5.54902, 9.215535], [7.13961, 3.440768, 8.501515], [8.725845, 1.292481, 7.844797], [7.146966, 6.248713, 7.117216], [8.71987, 4.174031, 6.295116], [7.136488, 2.011172, 5.793428]]}, "relaxed_by_dft_angstrom": {"symbols": ["W", "W", "W", "W", "W", "W", "W", "W", "W", "W", "W", "W", "W", "W", "W", "W", "W", "W", "W", "W", "W", "W", "W", "W", "W", "W", "W", "W", "W", "W", "W", "W", "W", "W", "W", "W", "W", "W", "W", "Mo", "W", "W", "W", "W", "W", "W", "W", "W", "W", "W", "W", "W", "W", "W", "W", "W", "W", "W", "W", "W", "W", "W", "W", "W", "W", "W", "W", "W", "W", "W", "W", "W", "W", "W", "W", "W", "W", "W", "W", "W", "W", "W", "W", "W"], "cell": [[9.5064, 0.0, 0.0], [0.0, 7.085652, 0.0], [0.0, 3.306638, 20.520443]], "positions": [[4.160494, 3.597721, 15.565903], [0.745487, 8.164358, 16.821413], [2.283447, 5.825984, 17.124545], [0.574263, 3.701185, 18.069755], [2.24112, 8.625987, 18.88732], [0.658241, 6.490659, 19.433051], [2.216809, 4.390013, 20.128892], [0.633433, 6.005319, 0.433636], [2.242172, 3.904249, 1.129743], [0.657614, 1.76928, 1.675125], [2.162972, 6.694064, 2.492172], [0.699395, 4.570935, 3.438283], [2.32768, 2.228599, 3.739277], [8.909352, 6.798349, 4.997869], [2.428296, 8.389361, 14.763172], [0.842362, 6.213515, 14.272262], [2.474818, 4.141476, 13.445049], [0.868753, 9.100807, 12.718369], [2.445134, 6.949362, 12.06316], [0.861951, 4.843863, 11.348621], [2.45122, 2.723575, 10.609391], [0.866792, 7.669562, 9.954044], [2.446755, 5.550083, 9.214531], [0.86073, 3.444181, 8.500578], [2.451942, 1.292445, 7.844643], [0.888345, 6.251901, 7.118471], [2.425958, 4.178287, 6.295813], [0.842159, 2.008102, 5.799822], [7.326894, 3.598176, 15.566839], [3.914182, 8.164409, 16.821541], [5.452246, 5.826015, 17.124887], [3.743612, 3.702151, 18.067336], [5.410636, 8.625862, 18.886809], [3.827146, 6.490522, 19.433408], [5.38596, 4.389069, 20.128815], [3.80186, 6.00587, 0.429636], [5.412429, 3.903103, 1.127404], [3.826365, 1.766911, 1.673893], [5.327219, 6.689287, 2.492257], [3.872846, 4.564721, 3.429486], [5.500593, 2.227225, 3.738869], [2.558607, 6.804452, 4.995983], [5.597113, 8.389384, 14.763162], [4.011233, 6.213496, 14.272053], [5.643491, 4.141571, 13.444586], [4.03757, 9.100514, 12.718155], [5.61407, 6.949401, 12.063001], [4.030803, 4.843857, 11.348439], [5.619994, 2.723672, 10.609109], [4.035414, 7.669313, 9.953049], [5.61427, 5.549913, 9.213873], [4.029193, 3.443721, 8.500347], [5.620501, 1.292124, 7.84452], [4.056577, 6.249531, 7.111929], [5.595316, 4.178385, 6.292834], [4.011963, 2.003421, 5.800315], [0.992673, 3.597949, 15.567168], [7.083477, 8.164112, 16.821427], [8.621056, 5.826178, 17.126284], [6.913932, 3.701591, 18.06916], [8.579063, 8.626068, 18.887538], [6.996238, 6.490396, 19.432773], [8.554592, 4.389372, 20.13018], [6.970201, 6.005102, 0.432468], [8.580416, 3.904868, 1.128798], [6.995091, 1.768196, 1.674652], [8.499166, 6.691839, 2.494686], [7.041407, 4.568815, 3.433223], [8.6672, 2.230295, 3.740023], [5.744317, 6.799918, 4.996471], [8.7659, 8.389969, 14.76352], [7.180092, 6.213705, 14.272094], [8.812242, 4.141399, 13.445644], [7.206361, 9.100833, 12.71821], [8.782688, 6.949513, 12.063152], [7.199633, 4.84385, 11.348578], [8.788796, 2.723739, 10.609421], [7.204173, 7.669404, 9.953809], [8.78376, 5.549928, 9.214698], [7.197952, 3.443754, 8.50061], [8.78946, 1.293014, 7.844693], [7.225982, 6.251295, 7.117154], [8.763036, 4.180359, 6.291588], [7.180803, 2.006712, 5.799292]]}}, {"cell": "Σ5(210) tilt boundary with one Mo", "site": "in place of one W, 0.2 Å from site 4, 12 neighbours at 2.51–3.24 Å and the next at 3.69", "energy_from_the_grain_eV": -0.181, "k_mesh": [4, 5, 2], "energy_eV": -867918.7994137905, "stress_GPa": [[3.8008, -0.0057, -0.0055], [-0.0057, 5.4412, -0.2725], [-0.0055, -0.2725, -0.1267]], "total_site_moment_bohr_magnetons": 0.0, "start_made_by": "relaxation in the learned potential PET-OMat", "start_angstrom": {"symbols": ["W", "W", "W", "Mo", "W", "W", "W", "W", "W", "W", "W", "W", "W", "W", "W", "W", "W", "W", "W", "W", "W", "W", "W", "W", "W", "W", "W", "W", "W", "W", "W", "W", "W", "W", "W", "W", "W", "W", "W", "W", "W", "W", "W", "W", "W", "W", "W", "W", "W", "W", "W", "W", "W", "W", "W", "W", "W", "W", "W", "W", "W", "W", "W", "W", "W", "W", "W", "W", "W", "W", "W", "W", "W", "W", "W", "W", "W", "W", "W", "W", "W", "W", "W", "W"], "cell": [[9.5064, 0.0, 0.0], [0.0, 7.085652, 0.0], [0.0, 3.306638, 20.520443]], "positions": [[4.010358, 3.589491, 15.5471], [0.777722, 8.150751, 16.820868], [2.350807, 5.817843, 17.114473], [0.732541, 3.700171, 18.061719], [2.339056, 8.619369, 18.888987], [0.755696, 6.484406, 19.42389], [2.330342, 4.382113, 20.121936], [0.748975, 6.002264, 0.427705], [2.340314, 3.900138, 1.129009], [0.755205, 1.768597, 1.665974], [2.317463, 6.689433, 2.488242], [0.762538, 4.580803, 3.430042], [2.359437, 2.221122, 3.736861], [8.755766, 6.803881, 5.015742], [2.384798, 8.387573, 14.769407], [0.799964, 6.223956, 14.269942], [2.392534, 4.15021, 13.460534], [0.80483, 9.104641, 12.722046], [2.386594, 6.954657, 12.064186], [0.802533, 4.845395, 11.353396], [2.387785, 2.726824, 10.613068], [0.803197, 7.671763, 9.955508], [2.386461, 5.551459, 9.216942], [0.801842, 3.443336, 8.502427], [2.38822, 1.294542, 7.845876], [0.809196, 6.25055, 7.117839], [2.382346, 4.174844, 6.294967], [0.798583, 2.010892, 5.794188], [7.172722, 3.589478, 15.546989], [3.944522, 8.173429, 16.823632], [5.516624, 5.810718, 17.125369], [3.903258, 3.701772, 18.068499], [5.509227, 8.617587, 18.8915], [3.922824, 6.484594, 19.424441], [5.502017, 4.383422, 20.130935], [3.916754, 6.002959, 0.4281], [5.509463, 3.900867, 1.130285], [3.922992, 1.769057, 1.667365], [5.485977, 6.689444, 2.488775], [3.931403, 4.580823, 3.430885], [5.52881, 2.220712, 3.737046], [2.417276, 6.804151, 5.015731], [5.553978, 8.385827, 14.768748], [3.968623, 6.226982, 14.269811], [5.564243, 4.150846, 13.451329], [3.973083, 9.104839, 12.720442], [5.555506, 6.955274, 12.063344], [3.9703, 4.845772, 11.352549], [5.556806, 2.726591, 10.611977], [3.972016, 7.671646, 9.954839], [5.55553, 5.551488, 9.21675], [3.970584, 3.443256, 8.502373], [5.55704, 1.294437, 7.845581], [3.977915, 6.250517, 7.117475], [5.550987, 4.174795, 6.294914], [3.967376, 2.010741, 5.794243], [0.839019, 3.589417, 15.570724], [7.117268, 8.17313, 16.823652], [8.683039, 5.816808, 17.114852], [7.068935, 3.701606, 18.068869], [8.679429, 8.619285, 18.88934], [7.094999, 6.484575, 19.424442], [8.673794, 4.382127, 20.122329], [7.087441, 6.002904, 0.428342], [8.678551, 3.900219, 1.129166], [7.093857, 1.768891, 1.66723], [8.655283, 6.689385, 2.488495], [7.100087, 4.581015, 3.430393], [8.69812, 2.220927, 3.736851], [5.587707, 6.804171, 5.015975], [8.723169, 8.387912, 14.769724], [7.137557, 6.226909, 14.269867], [8.735977, 4.150239, 13.460215], [7.142995, 9.104727, 12.720502], [8.724335, 6.954634, 12.06424], [7.141079, 4.845857, 11.352533], [8.72583, 2.726805, 10.613159], [7.140825, 7.671537, 9.954797], [8.724537, 5.551406, 9.217136], [7.139594, 3.443351, 8.502382], [8.72586, 1.294468, 7.845871], [7.146948, 6.250411, 7.117583], [8.719988, 4.174813, 6.295051], [7.136313, 2.010897, 5.794198]]}, "relaxed_by_dft_angstrom": {"symbols": ["W", "W", "W", "Mo", "W", "W", "W", "W", "W", "W", "W", "W", "W", "W", "W", "W", "W", "W", "W", "W", "W", "W", "W", "W", "W", "W", "W", "W", "W", "W", "W", "W", "W", "W", "W", "W", "W", "W", "W", "W", "W", "W", "W", "W", "W", "W", "W", "W", "W", "W", "W", "W", "W", "W", "W", "W", "W", "W", "W", "W", "W", "W", "W", "W", "W", "W", "W", "W", "W", "W", "W", "W", "W", "W", "W", "W", "W", "W", "W", "W", "W", "W", "W", "W"], "cell": [[9.5064, 0.0, 0.0], [0.0, 7.085652, 0.0], [0.0, 3.306638, 20.520443]], "positions": [[4.161829, 3.596469, 15.571208], [0.743633, 8.140842, 16.819458], [2.286731, 5.834801, 17.107291], [0.557002, 3.69853, 18.060921], [2.234344, 8.626842, 18.883316], [0.650936, 6.488387, 19.431324], [2.206181, 4.388138, 20.12001], [0.624144, 6.003456, 0.430442], [2.234743, 3.903246, 1.124388], [0.650595, 1.766965, 1.672462], [2.150376, 6.69367, 2.489948], [0.69764, 4.564843, 3.436104], [2.326905, 2.233496, 3.738725], [8.917037, 6.795518, 4.990784], [2.430839, 8.389444, 14.763611], [0.845835, 6.21178, 14.27301], [2.476285, 4.143492, 13.454203], [0.872564, 9.101349, 12.720966], [2.449462, 6.949948, 12.064403], [0.866422, 4.843608, 11.35079], [2.456183, 2.72463, 10.611267], [0.871546, 7.670185, 9.955008], [2.450583, 5.550218, 9.215876], [0.865038, 3.443773, 8.500753], [2.457221, 1.293124, 7.844462], [0.894374, 6.254037, 7.11942], [2.4279, 4.181853, 6.291214], [0.845456, 2.004238, 5.798185], [7.340131, 3.602291, 15.57119], [3.910188, 8.163242, 16.82332], [5.450325, 5.828333, 17.127531], [3.742909, 3.702695, 18.068765], [5.404217, 8.625365, 18.886988], [3.817985, 6.489476, 19.431829], [5.376817, 4.38924, 20.131409], [3.791745, 6.004012, 0.430131], [5.404007, 3.90446, 1.126749], [3.817414, 1.767649, 1.673284], [5.318706, 6.693882, 2.49256], [3.865685, 4.570078, 3.439332], [5.495789, 2.233982, 3.738867], [2.582672, 6.795171, 4.990058], [5.600004, 8.392864, 14.764423], [4.014575, 6.215422, 14.27365], [5.647345, 4.143289, 13.447719], [4.041582, 9.102354, 12.720782], [5.618094, 6.950514, 12.063669], [4.034996, 4.844079, 11.351284], [5.624959, 2.724433, 10.610359], [4.040402, 7.670194, 9.954452], [5.619331, 5.550042, 9.215097], [4.033424, 3.444399, 8.500912], [5.626138, 1.292685, 7.844148], [4.063254, 6.251734, 7.116325], [5.597194, 4.180808, 6.292123], [4.014547, 2.003616, 5.798992], [0.997812, 3.589415, 15.589367], [7.085726, 8.161529, 16.822981], [8.619096, 5.829863, 17.117988], [6.897244, 3.700873, 18.07079], [8.574053, 8.626821, 18.885714], [6.990815, 6.488667, 19.431999], [8.548298, 4.388064, 20.123377], [6.962623, 6.003877, 0.431597], [8.573381, 3.903731, 1.125597], [6.989295, 1.767023, 1.673037], [8.490536, 6.69405, 2.490631], [7.0344, 4.570888, 3.438951], [8.664549, 2.234395, 3.738638], [5.748809, 6.795405, 4.99139], [8.768666, 8.392131, 14.764561], [7.181701, 6.21484, 14.273052], [8.819277, 4.142919, 13.452203], [7.210706, 9.102385, 12.720506], [8.786985, 6.949949, 12.064676], [7.20449, 4.844021, 11.351151], [8.793864, 2.724464, 10.611004], [7.209309, 7.669878, 9.954167], [8.788547, 5.550032, 9.215376], [7.202801, 3.444476, 8.500885], [8.794818, 1.292835, 7.844119], [7.231806, 6.250887, 7.114871], [8.766907, 4.181573, 6.291528], [7.182745, 2.003289, 5.799065]]}}], "run_times": ["r²SCAN equation of state in the DFT code (1 atoms): 12 s on 16 vCPUs (Intel Xeon).", "vibrations with the learned potential PET-OMat (128 atoms): 84 s on 16 vCPUs (AMD EPYC).", "search for sites, and vibrations, with the learned potential PET-OMat, 4 runs (84 to 128 atoms): 138 to 229 s each on 16 vCPUs (AMD EPYC).", "r²SCAN relaxation, 10 runs (84 to 128 atoms): 60 to 1,807 s each on 16 vCPUs (AMD EPYC, Intel Xeon).", "search for the boundary's structure with the learned potential PET-OMat, 3 runs (84 to 108 atoms): 39 to 58 s each on 16 vCPUs (AMD EPYC, Intel Xeon).", "r²SCAN relaxation, 4 runs (96 atoms): 114 to 299 s each on 60 vCPUs (AMD EPYC)."]}